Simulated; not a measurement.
{"material": "F in Co at 700 K", "family": "solutes at the grain boundaries of liners, plugs and other chip metals", "design": {"metal": "Co", "solute": "F", "kelvin": 700}, "subject": "A solute's segregation to high-angle grain boundaries of a metal", "method": "The DFT code: r²SCAN with PAW at 420 eV and Gaussian smearing of 0.2 eV, extrapolated to none, with spin where the host is Co, and a starting spin on solutes that may keep one. One solute lies in a crystal of 96 to 128 atoms, or at one of three high-angle boundaries in a periodic bicrystal of 80 to 112. The learned potential PET-OMat (or PET-MAD, for Ti, and for O and F in Co, Mo and W) picks up to four sites at each, and DFT relaxes them. The boundaries' widths, the harmonic vibrations and the thermal expansion come from such a potential. White and Coghlan's isotherm combines the sites. Each energy is corrected, from DFT's stress, for the strain that the cell would release if the grain could swell or the boundary widen. The boundary's stiffness is the potential's.", "check_against_measurements": {"summary": "No usable free energy of one solute was found measured in any of these metals, so the checks are on others. On fourteen pairs in Cu, Ni, Al, Pt and Nb, the change between two solutes was 0.28 eV off, against 0.46 for predicting no change, and on ten in Fe it was 0.55 against 0.35, mostly since P and S were 1.1 and 0.7 eV too strong, with nearly every large change in the right direction. The measured values were about 0.6 of ours, so the error grows with the strength. Four pairs in hcp metals were checked, which is too few for a verdict. Ca and Y in Mg (−0.37 and −0.25 eV) were near the −0.32 and −0.27 that we derived from single boundaries' profiles (Mouhib 2024, whose own value from the peak is about −0.16, and Robson 2016). Co and Cr in Zr were too strong by 1.2 and 0.5 eV, against tracer diffusion's −0.07 and 0 (Corvalán Moya 2007), and the cause is unchecked. In an as-grown Ru film, which needn't be at equilibrium, one impurity that segregates in our calculation wasn't enriched at the boundaries (Wang and co-workers). Nothing checks the deepest site or the added volume, and the clean boundaries' energies, which the reports print, failed a check against hot metals, by threefold in W and Mo.", "properties": {"free energy of segregation to the boundaries": {"bar": "unchecked", "least_change_taken_as_resolved": "0.7 eV"}}, "failed": {"a clean boundary's energy": "an error in a change of 0.60 in the logarithm, against a bar of 0.30 and 0.50 for predicting no change"}}, "limits": "Three ordered boundaries stand for a polycrystal's. The sites fill independently, so solutes neither attract nor repel one another, beyond their own images 5 to 10 Å away. Whether the solute would dissolve or precipitate isn't tested. A site is set aside if the boundary rebuilds around it and stays so without the solute. In the small cell one grain can slide about 1 Å towards a solute. Such sites are kept, and their number is rough. A solute with no preference comes out near −0.05 eV, since the sites that are counted can make several monolayers. The boundaries in Ti, hcp Co and Au include twins or other boundaries of low energy, since some that are more general rebuild in the potential. r²SCAN in the DFT code gives hcp Co a fault of −75 mJ/m², against a measured 27 (Korner 1983), and magnetises Pd, which is held nonmagnetic here. The causes are unchecked. A solute with spin starts from one state in each cell, and no lower one is sought. In test cells of non-magnetic metals, of which only Cu's had a grain boundary, other starts lowered none by more than 0.13 eV, except Co in Au (0.7 eV). At the twist boundaries of Ti and hcp Co, the k-mesh lacks some of the cell's symmetry along its long axis, which the DFT code may warn of. The effect wasn't measured.", "values": [{"property": "volume that one dissolved atom adds", "value": 1.868, "unit": "Å³"}, {"property": "free energy of segregation to the boundaries", "value": -1.793, "unit": "eV"}, {"property": "segregation energy at the deepest site that was calculated", "value": -1.903, "unit": "eV"}], "free_energy_of_segregation_eV_by_kelvin": {"400": -1.784, "500": -1.787, "600": -1.79, "700": -1.793, "800": -1.797, "900": -1.801}, "report": "Co is fcc here, with a = 3.514 Å and a bulk modulus of 210 GPa, and is ferromagnetic, with 1.95 µB an atom.\nIn the grain, F (in place of one Co, 3 neighbours at 2.07 Å and the next at 2.61) changes the volume by +1.87 Å³, or +17% of one Co atom's. The learned potential PET-MAD relaxed that cell, and r²SCAN relaxed it further.\nThe energy to move one F from the grain to each site, without vibrations, so that a negative one attracts it. The learned potential PET-MAD picked and first relaxed these sites, and r²SCAN in the DFT code relaxed them further wherever its forces asked for that. A site's number names a place in that clean boundary, and is the same for every solute in this metal. Its count can take in other sites that are nearly alike.\n  Σ5(210) tilt, clean 1.48 J/m² at 0 K:\n    -1.90 eV, counted as 7.2 sites/nm² (in place of one Co, 0.9 Å from site 1, with like sites only 2.18 Å apart, 4 neighbours at 1.97–2.16 Å and the next at 2.57)\n    -1.79 eV, counted as 7.2 sites/nm² (interstitial, 5 neighbours at 2.03–2.11 Å and the next at 2.98)\n    -1.69 eV, counted as 7.2 sites/nm² (in place of one Co, 1.0 Å from site 1, with like sites only 2.18 Å apart, 4 neighbours at 1.99–2.11 Å and the next at 2.67)\n  Σ5(310) tilt, clean 1.42 J/m² at 0 K:\n    -1.79 eV, counted as 5.1 sites/nm² (in place of one Co, 0.9 Å from site 3, with like sites only 2.21 Å apart, 4 neighbours at 2.04–2.10 Å and the next at 2.70)\n    -1.77 eV, counted as 5.1 sites/nm² (in place of one Co, 0.9 Å from site 3, with like sites only 2.21 Å apart, 4 neighbours at 2.04–2.10 Å and the next at 2.70)\n    -1.63 eV, counted as 5.1 sites/nm² (interstitial, with the grains slid, 4 neighbours at 2.03–2.12 Å and the next at 2.62)\n    -1.25 eV, counted as 5.1 sites/nm² (in place of one Co, 0.9 Å from site 1, 5 neighbours at 2.07–2.38 Å and the next at 2.84)\n  Σ5(100) twist, clean 1.22 J/m² at 0 K:\n    -1.39 eV, counted as 3.2 sites/nm² (in place of one Co, 0.8 Å from site 4, 4 neighbours at 2.00–2.15 Å and the next at 2.72)\n    -1.35 eV, counted as 13.0 sites/nm² (in place of one Co, 0.7 Å from site 3, 4 neighbours at 2.00–2.43 Å and the next at 2.76)\n    -1.35 eV, counted as 3.2 sites/nm² (in place of one Co, 0.7 Å from site 4, with like sites only 2.28 Å apart, 4 neighbours at 2.00–2.34 Å and the next at 2.73)\nTo the three boundaries together, at 700 K and a quarter of a monolayer, the free energy of segregation is -1.79 eV. It would be -1.74 without the vibrations and thermal expansion, which are the learned potential's, on the structures that it relaxed.\nThe isotherm gives every solute a lone atom's energy, even on neighbouring sites. If only every second one could fill where like sites are marked as close, and no site but those listed, the free energy would be -1.73 eV.", "cells": [{"cell": "clean grain", "dft_version": "0.2.0", "k_mesh": [6, 6, 6], "energy_eV": -554207.6411889852, "stress_GPa": [[0.1289, 0.0, -0.0], [0.0, 0.1289, 0.0], [-0.0, 0.0, 0.1289]], "total_site_moment_bohr_magnetons": 210.28, "start_made_by": "the ideal lattice", "start_angstrom": {"symbols": ["Co", "Co", "Co", "Co", "Co", "Co", "Co", "Co", "Co", "Co", "Co", "Co", "Co", "Co", "Co", "Co", "Co", "Co", "Co", "Co", "Co", "Co", "Co", "Co", "Co", "Co", "Co", "Co", "Co", "Co", "Co", "Co", "Co", "Co", "Co", "Co", "Co", "Co", "Co", "Co", "Co", "Co", "Co", "Co", "Co", "Co", "Co", "Co", "Co", "Co", "Co", "Co", "Co", "Co", "Co", "Co", "Co", "Co", "Co", "Co", "Co", "Co", "Co", "Co", "Co", "Co", "Co", "Co", "Co", "Co", "Co", "Co", "Co", "Co", "Co", "Co", "Co", "Co", "Co", "Co", "Co", "Co", "Co", "Co", "Co", "Co", "Co", "Co", "Co", "Co", "Co", "Co", "Co", "Co", "Co", "Co", "Co", "Co", "Co", "Co", "Co", "Co", "Co", "Co", "Co", "Co", "Co", "Co"], "cell": [[10.5414, 0.0, 0.0], [0.0, 10.5414, 0.0], [0.0, 0.0, 10.5414]], "positions": [[0.0, 0.0, 0.0], [0.0, 1.7569, 1.7569], [1.7569, 0.0, 1.7569], [1.7569, 1.7569, 0.0], [0.0, 0.0, 3.5138], [0.0, 1.7569, 5.2707], [1.7569, 0.0, 5.2707], [1.7569, 1.7569, 3.5138], [0.0, 0.0, 7.0276], [0.0, 1.7569, 8.7845], [1.7569, 0.0, 8.7845], [1.7569, 1.7569, 7.0276], [0.0, 3.5138, 0.0], [0.0, 5.2707, 1.7569], [1.7569, 3.5138, 1.7569], [1.7569, 5.2707, 0.0], [0.0, 3.5138, 3.5138], [0.0, 5.2707, 5.2707], [1.7569, 3.5138, 5.2707], [1.7569, 5.2707, 3.5138], [0.0, 3.5138, 7.0276], [0.0, 5.2707, 8.7845], [1.7569, 3.5138, 8.7845], [1.7569, 5.2707, 7.0276], [0.0, 7.0276, 0.0], [0.0, 8.7845, 1.7569], [1.7569, 7.0276, 1.7569], [1.7569, 8.7845, 0.0], [0.0, 7.0276, 3.5138], [0.0, 8.7845, 5.2707], [1.7569, 7.0276, 5.2707], [1.7569, 8.7845, 3.5138], [0.0, 7.0276, 7.0276], [0.0, 8.7845, 8.7845], [1.7569, 7.0276, 8.7845], [1.7569, 8.7845, 7.0276], [3.5138, 0.0, 0.0], [3.5138, 1.7569, 1.7569], [5.2707, 0.0, 1.7569], [5.2707, 1.7569, 0.0], [3.5138, 0.0, 3.5138], [3.5138, 1.7569, 5.2707], [5.2707, 0.0, 5.2707], [5.2707, 1.7569, 3.5138], [3.5138, 0.0, 7.0276], [3.5138, 1.7569, 8.7845], [5.2707, 0.0, 8.7845], [5.2707, 1.7569, 7.0276], [3.5138, 3.5138, 0.0], [3.5138, 5.2707, 1.7569], [5.2707, 3.5138, 1.7569], [5.2707, 5.2707, 0.0], [3.5138, 3.5138, 3.5138], [3.5138, 5.2707, 5.2707], [5.2707, 3.5138, 5.2707], [5.2707, 5.2707, 3.5138], [3.5138, 3.5138, 7.0276], [3.5138, 5.2707, 8.7845], [5.2707, 3.5138, 8.7845], [5.2707, 5.2707, 7.0276], [3.5138, 7.0276, 0.0], [3.5138, 8.7845, 1.7569], [5.2707, 7.0276, 1.7569], [5.2707, 8.7845, 0.0], [3.5138, 7.0276, 3.5138], [3.5138, 8.7845, 5.2707], [5.2707, 7.0276, 5.2707], [5.2707, 8.7845, 3.5138], [3.5138, 7.0276, 7.0276], [3.5138, 8.7845, 8.7845], [5.2707, 7.0276, 8.7845], [5.2707, 8.7845, 7.0276], [7.0276, 0.0, 0.0], [7.0276, 1.7569, 1.7569], [8.7845, 0.0, 1.7569], [8.7845, 1.7569, 0.0], [7.0276, 0.0, 3.5138], [7.0276, 1.7569, 5.2707], [8.7845, 0.0, 5.2707], [8.7845, 1.7569, 3.5138], [7.0276, 0.0, 7.0276], [7.0276, 1.7569, 8.7845], [8.7845, 0.0, 8.7845], [8.7845, 1.7569, 7.0276], [7.0276, 3.5138, 0.0], [7.0276, 5.2707, 1.7569], [8.7845, 3.5138, 1.7569], [8.7845, 5.2707, 0.0], [7.0276, 3.5138, 3.5138], [7.0276, 5.2707, 5.2707], [8.7845, 3.5138, 5.2707], [8.7845, 5.2707, 3.5138], [7.0276, 3.5138, 7.0276], [7.0276, 5.2707, 8.7845], [8.7845, 3.5138, 8.7845], [8.7845, 5.2707, 7.0276], [7.0276, 7.0276, 0.0], [7.0276, 8.7845, 1.7569], [8.7845, 7.0276, 1.7569], [8.7845, 8.7845, 0.0], [7.0276, 7.0276, 3.5138], [7.0276, 8.7845, 5.2707], [8.7845, 7.0276, 5.2707], [8.7845, 8.7845, 3.5138], [7.0276, 7.0276, 7.0276], [7.0276, 8.7845, 8.7845], [8.7845, 7.0276, 8.7845], [8.7845, 8.7845, 7.0276]]}, "relaxed_by_dft_angstrom": {"symbols": ["Co", "Co", "Co", "Co", "Co", "Co", "Co", "Co", "Co", "Co", "Co", "Co", "Co", "Co", "Co", "Co", "Co", "Co", "Co", "Co", "Co", "Co", "Co", "Co", "Co", "Co", "Co", "Co", "Co", "Co", "Co", "Co", "Co", "Co", "Co", "Co", "Co", "Co", "Co", "Co", "Co", "Co", "Co", "Co", "Co", "Co", "Co", "Co", "Co", "Co", "Co", "Co", "Co", "Co", "Co", "Co", "Co", "Co", "Co", "Co", "Co", "Co", "Co", "Co", "Co", "Co", "Co", "Co", "Co", "Co", "Co", "Co", "Co", "Co", "Co", "Co", "Co", "Co", "Co", "Co", "Co", "Co", "Co", "Co", "Co", "Co", "Co", "Co", "Co", "Co", "Co", "Co", "Co", "Co", "Co", "Co", "Co", "Co", "Co", "Co", "Co", "Co", "Co", "Co", "Co", "Co", "Co", "Co"], "cell": [[10.5414, 0.0, 0.0], [0.0, 10.5414, 0.0], [0.0, 0.0, 10.5414]], "positions": [[0.0, 0.0, 0.0], [0.0, 1.7569, 1.7569], [1.7569, 0.0, 1.7569], [1.7569, 1.7569, 0.0], [0.0, 0.0, 3.5138], [0.0, 1.7569, 5.2707], [1.7569, 0.0, 5.2707], [1.7569, 1.7569, 3.5138], [0.0, 0.0, 7.0276], [0.0, 1.7569, 8.7845], [1.7569, 0.0, 8.7845], [1.7569, 1.7569, 7.0276], [0.0, 3.5138, 0.0], [0.0, 5.2707, 1.7569], [1.7569, 3.5138, 1.7569], [1.7569, 5.2707, 0.0], [0.0, 3.5138, 3.5138], [0.0, 5.2707, 5.2707], [1.7569, 3.5138, 5.2707], [1.7569, 5.2707, 3.5138], [0.0, 3.5138, 7.0276], [0.0, 5.2707, 8.7845], [1.7569, 3.5138, 8.7845], [1.7569, 5.2707, 7.0276], [0.0, 7.0276, 0.0], [0.0, 8.7845, 1.7569], [1.7569, 7.0276, 1.7569], [1.7569, 8.7845, 0.0], [0.0, 7.0276, 3.5138], [0.0, 8.7845, 5.2707], [1.7569, 7.0276, 5.2707], [1.7569, 8.7845, 3.5138], [0.0, 7.0276, 7.0276], [0.0, 8.7845, 8.7845], [1.7569, 7.0276, 8.7845], [1.7569, 8.7845, 7.0276], [3.5138, 0.0, 0.0], [3.5138, 1.7569, 1.7569], [5.2707, 0.0, 1.7569], [5.2707, 1.7569, 0.0], [3.5138, 0.0, 3.5138], [3.5138, 1.7569, 5.2707], [5.2707, 0.0, 5.2707], [5.2707, 1.7569, 3.5138], [3.5138, 0.0, 7.0276], [3.5138, 1.7569, 8.7845], [5.2707, 0.0, 8.7845], [5.2707, 1.7569, 7.0276], [3.5138, 3.5138, 0.0], [3.5138, 5.2707, 1.7569], [5.2707, 3.5138, 1.7569], [5.2707, 5.2707, 0.0], [3.5138, 3.5138, 3.5138], [3.5138, 5.2707, 5.2707], [5.2707, 3.5138, 5.2707], [5.2707, 5.2707, 3.5138], [3.5138, 3.5138, 7.0276], [3.5138, 5.2707, 8.7845], [5.2707, 3.5138, 8.7845], [5.2707, 5.2707, 7.0276], [3.5138, 7.0276, 0.0], [3.5138, 8.7845, 1.7569], [5.2707, 7.0276, 1.7569], [5.2707, 8.7845, 0.0], [3.5138, 7.0276, 3.5138], [3.5138, 8.7845, 5.2707], [5.2707, 7.0276, 5.2707], [5.2707, 8.7845, 3.5138], [3.5138, 7.0276, 7.0276], [3.5138, 8.7845, 8.7845], [5.2707, 7.0276, 8.7845], [5.2707, 8.7845, 7.0276], [7.0276, 0.0, 0.0], [7.0276, 1.7569, 1.7569], [8.7845, 0.0, 1.7569], [8.7845, 1.7569, 0.0], [7.0276, 0.0, 3.5138], [7.0276, 1.7569, 5.2707], [8.7845, 0.0, 5.2707], [8.7845, 1.7569, 3.5138], [7.0276, 0.0, 7.0276], [7.0276, 1.7569, 8.7845], [8.7845, 0.0, 8.7845], [8.7845, 1.7569, 7.0276], [7.0276, 3.5138, 0.0], [7.0276, 5.2707, 1.7569], [8.7845, 3.5138, 1.7569], [8.7845, 5.2707, 0.0], [7.0276, 3.5138, 3.5138], [7.0276, 5.2707, 5.2707], [8.7845, 3.5138, 5.2707], [8.7845, 5.2707, 3.5138], [7.0276, 3.5138, 7.0276], [7.0276, 5.2707, 8.7845], [8.7845, 3.5138, 8.7845], [8.7845, 5.2707, 7.0276], [7.0276, 7.0276, 0.0], [7.0276, 8.7845, 1.7569], [8.7845, 7.0276, 1.7569], [8.7845, 8.7845, 0.0], [7.0276, 7.0276, 3.5138], [7.0276, 8.7845, 5.2707], [8.7845, 7.0276, 5.2707], [8.7845, 8.7845, 3.5138], [7.0276, 7.0276, 7.0276], [7.0276, 8.7845, 8.7845], [8.7845, 7.0276, 8.7845], [8.7845, 8.7845, 7.0276]]}}, {"cell": "grain with one F", "site": "in place of one Co, 3 neighbours at 2.07 Å and the next at 2.61", "energy_from_the_grain_eV": 0.0, "dft_version": "0.2.0", "k_mesh": [6, 6, 6], "energy_eV": -549882.3341604265, "stress_GPa": [[-0.2059, -0.098, -0.098], [-0.098, -0.2059, 0.098], [-0.098, 0.098, -0.2059]], "total_site_moment_bohr_magnetons": 208.63, "start_made_by": "relaxation in the learned potential PET-MAD", "start_angstrom": {"symbols": ["F", "Co", "Co", "Co", "Co", "Co", "Co", "Co", "Co", "Co", "Co", "Co", "Co", "Co", "Co", "Co", "Co", "Co", "Co", "Co", "Co", "Co", "Co", "Co", "Co", "Co", "Co", "Co", "Co", "Co", "Co", "Co", "Co", "Co", "Co", "Co", "Co", "Co", "Co", "Co", "Co", "Co", "Co", "Co", "Co", "Co", "Co", "Co", "Co", "Co", "Co", "Co", "Co", "Co", "Co", "Co", "Co", "Co", "Co", "Co", "Co", "Co", "Co", "Co", "Co", "Co", "Co", "Co", "Co", "Co", "Co", "Co", "Co", "Co", "Co", "Co", "Co", "Co", "Co", "Co", "Co", "Co", "Co", "Co", "Co", "Co", "Co", "Co", "Co", "Co", "Co", "Co", "Co", "Co", "Co", "Co", "Co", "Co", "Co", "Co", "Co", "Co", "Co", "Co", "Co", "Co", "Co", "Co"], "cell": [[10.5414, 0.0, 0.0], [0.0, 10.5414, 0.0], [0.0, 0.0, 10.5414]], "positions": [[0.386554, -0.382909, -0.379638], [0.000822, 1.757442, 1.760713], [1.782771, 0.018394, 1.81015], [1.782771, 1.806879, 0.021665], [-0.004716, 0.008361, 3.49959], [-0.003752, 1.76733, 5.274953], [1.7547, 0.008087, 5.276842], [1.755516, 1.765789, 3.526194], [-0.011391, 0.015036, 7.03858], [-0.014748, 1.806879, 8.765546], [1.798803, 0.060133, 8.749514], [1.753157, 1.773201, 7.023199], [-0.004716, 3.496319, 0.011632], [-0.003752, 5.271682, 1.770601], [1.755516, 3.522923, 1.76906], [1.7547, 5.273571, 0.011358], [-0.001482, 3.511173, 3.514444], [-0.001038, 5.265001, 5.268272], [1.756647, 3.523308, 5.281441], [1.756647, 5.27817, 3.526579], [-0.004535, 3.523136, 7.036457], [-0.004441, 5.273571, 8.793616], [1.756619, 3.529128, 8.791697], [1.752836, 5.280932, 7.033793], [-0.011391, 7.035309, 0.018307], [-0.014748, 8.762275, 1.81015], [1.753157, 7.019928, 1.776472], [1.798803, 8.746243, 0.063404], [-0.004535, 7.033186, 3.526407], [-0.004441, 8.790345, 5.276842], [1.752836, 7.030522, 5.284203], [1.756619, 8.788426, 3.532399], [-0.006581, 7.042945, 7.046216], [-0.056487, 8.746243, 8.749514], [1.754611, 7.026471, 8.793705], [1.754611, 8.790434, 7.029742], [3.509737, 0.015036, 0.018307], [3.518736, 1.768618, 1.771889], [5.273364, 0.007397, 1.770601], [5.273364, 1.76733, 0.010668], [3.51186, 0.00818, 3.526407], [3.520129, 1.766293, 5.277181], [5.280044, 0.004683, 5.268272], [5.272981, 1.765117, 3.52682], [3.502101, 0.010227, 7.046216], [3.525118, 1.773201, 8.79516], [5.271475, 0.008087, 8.793616], [5.271136, 1.766293, 7.028188], [3.51186, 3.523136, 0.011451], [3.520129, 5.27391, 1.769564], [5.272981, 3.523549, 1.768388], [5.280044, 5.265001, 0.007954], [3.511946, 3.523544, 3.526815], [3.510206, 5.278402, 5.281673], [5.268615, 3.522262, 5.279702], [5.268615, 5.276431, 3.525533], [3.515098, 3.526895, 7.033218], [3.514524, 5.280932, 8.79548], [5.266876, 3.523308, 8.79167], [5.266644, 5.278402, 7.038111], [3.502101, 7.042945, 0.013498], [3.525118, 8.791889, 1.776472], [5.271136, 7.024917, 1.769564], [5.271475, 8.790345, 0.011358], [3.515098, 7.029947, 3.530166], [3.514524, 8.792209, 5.284203], [5.266644, 7.03484, 5.281673], [5.266876, 8.788398, 3.526579], [3.511641, 7.033405, 7.036676], [3.518575, 8.790434, 8.793705], [5.264114, 7.030522, 8.79548], [5.264114, 8.792209, 7.033793], [7.048727, 0.008361, 0.011632], [7.028686, 1.762227, 1.765498], [8.787604, 0.002823, 1.760713], [8.787604, 1.757442, 0.006094], [7.033873, 0.005127, 3.514444], [7.021497, 1.765117, 5.275336], [8.777716, 0.007397, 5.274953], [8.782819, 1.762227, 3.51963], [7.02191, 0.00818, 7.036457], [7.022122, 1.765789, 8.7928], [8.738167, 0.018394, 8.765546], [8.776428, 1.768618, 7.029581], [7.033873, 3.511173, 0.008398], [7.021497, 5.272065, 1.768388], [8.782819, 3.516359, 1.765498], [8.777716, 5.271682, 0.010668], [7.026843, 3.518202, 3.521473], [7.022784, 5.276431, 5.279702], [8.779929, 3.523549, 5.275336], [8.779929, 5.272065, 3.52682], [7.021502, 3.523544, 7.036371], [7.021738, 5.27817, 8.79167], [8.779257, 3.522923, 8.7928], [8.778752, 5.27391, 7.028188], [7.02191, 7.033186, 0.011451], [7.022122, 8.789529, 1.76906], [8.776428, 7.02631, 1.771889], [8.738167, 8.762275, 0.021665], [7.021502, 7.0331, 3.526815], [7.021738, 8.788398, 5.281441], [8.778752, 7.024917, 5.277181], [8.779257, 8.789529, 3.526194], [7.01815, 7.029947, 7.033218], [7.015918, 8.788426, 8.791697], [8.771844, 7.019928, 8.79516], [8.771844, 8.791889, 7.023199]]}, "relaxed_by_dft_angstrom": {"symbols": ["F", "Co", "Co", "Co", "Co", "Co", "Co", "Co", "Co", "Co", "Co", "Co", "Co", "Co", "Co", "Co", "Co", "Co", "Co", "Co", "Co", "Co", "Co", "Co", "Co", "Co", "Co", "Co", "Co", "Co", "Co", "Co", "Co", "Co", "Co", "Co", "Co", "Co", "Co", "Co", "Co", "Co", "Co", "Co", "Co", "Co", "Co", "Co", "Co", "Co", "Co", "Co", "Co", "Co", "Co", "Co", "Co", "Co", "Co", "Co", "Co", "Co", "Co", "Co", "Co", "Co", "Co", "Co", "Co", "Co", "Co", "Co", "Co", "Co", "Co", "Co", "Co", "Co", "Co", "Co", "Co", "Co", "Co", "Co", "Co", "Co", "Co", "Co", "Co", "Co", "Co", "Co", "Co", "Co", "Co", "Co", "Co", "Co", "Co", "Co", "Co", "Co", "Co", "Co", "Co", "Co", "Co", "Co"], "cell": [[10.5414, 0.0, 0.0], [0.0, 10.5414, 0.0], [0.0, 0.0, 10.5414]], "positions": [[0.35757, -0.353924, -0.350653], [0.001876, 1.761677, 1.764948], [1.782614, 0.015811, 1.809713], [1.782614, 1.806442, 0.019082], [-0.004924, 0.00857, 3.504079], [-0.002711, 1.761993, 5.277375], [1.750695, 0.007081, 5.277628], [1.757545, 1.771561, 3.529281], [-0.014974, 0.018619, 7.037238], [-0.012165, 1.806442, 8.765702], [1.792519, 0.052726, 8.755798], [1.758881, 1.765996, 7.030385], [-0.004924, 3.500808, 0.011841], [-0.002711, 5.274104, 1.765264], [1.757545, 3.52601, 1.774832], [1.750695, 5.274357, 0.010352], [-0.001801, 3.514775, 3.518046], [-0.004214, 5.275262, 5.278533], [1.755048, 3.522459, 5.277346], [1.755048, 5.274075, 3.52573], [-0.002514, 3.522007, 7.036056], [-0.003436, 5.274357, 8.797621], [1.761875, 3.526691, 8.786441], [1.755622, 5.277717, 7.036195], [-0.014974, 7.033967, 0.02189], [-0.012165, 8.762431, 1.809713], [1.758881, 7.027114, 1.769267], [1.792519, 8.752527, 0.055997], [-0.002514, 7.032785, 3.525278], [-0.003436, 8.79435, 5.277628], [1.755622, 7.032924, 5.280988], [1.761875, 8.78317, 3.529962], [-0.001546, 7.024158, 7.027429], [-0.04908, 8.752527, 8.755798], [1.752863, 7.030789, 8.795454], [1.752863, 8.792183, 7.03406], [3.511079, 0.018619, 0.02189], [3.518523, 1.770981, 1.774252], [5.270941, 0.006356, 1.765264], [5.270941, 1.761993, 0.009627], [3.512261, 0.00616, 3.525278], [3.514296, 1.763346, 5.277201], [5.269784, 0.007859, 5.278533], [5.272598, 1.76378, 3.521859], [3.520888, 0.005192, 7.027429], [3.517932, 1.765996, 8.789436], [5.270689, 0.007081, 8.797621], [5.271116, 1.763346, 7.034021], [3.512261, 3.522007, 0.009431], [3.514296, 5.27393, 1.766617], [5.272598, 3.518588, 1.767051], [5.269784, 5.275262, 0.01113], [3.513003, 3.5223, 3.525571], [3.514503, 5.277765, 5.281036], [5.2701, 3.522156, 5.278216], [5.2701, 5.274945, 3.525427], [3.514387, 3.521274, 7.03393], [3.512121, 5.277717, 8.792694], [5.270971, 3.522459, 8.793269], [5.26728, 5.277765, 7.033814], [3.520888, 7.024158, 0.008463], [3.517932, 8.786165, 1.769267], [5.271116, 7.03075, 1.766617], [5.270689, 8.79435, 0.010352], [3.514387, 7.030659, 3.524545], [3.512121, 8.789423, 5.280988], [5.26728, 7.030543, 5.281036], [5.270971, 8.789998, 3.52573], [3.509747, 7.035298, 7.038569], [3.514257, 8.792183, 8.795454], [5.267328, 7.032924, 8.792694], [5.267328, 8.789423, 7.036195], [7.044237, 0.00857, 0.011841], [7.027666, 1.764265, 1.767536], [8.783368, 0.001769, 1.764948], [8.783368, 1.761677, 0.00504], [7.030271, 0.005446, 3.518046], [7.026457, 1.76378, 5.275719], [8.783053, 0.006356, 5.277375], [8.780781, 1.764265, 3.520651], [7.023039, 0.00616, 7.036056], [7.019036, 1.771561, 8.790771], [8.738604, 0.015811, 8.765702], [8.774065, 1.770981, 7.029794], [7.030271, 3.514775, 0.008717], [7.026457, 5.272448, 1.767051], [8.780781, 3.51738, 1.767536], [8.783053, 5.274104, 0.009627], [7.02726, 3.517786, 3.521057], [7.02289, 5.274945, 5.278216], [8.781266, 3.518588, 5.275719], [8.781266, 5.272448, 3.521859], [7.022746, 3.5223, 7.035313], [7.022586, 5.274075, 8.793269], [8.773485, 3.52601, 8.790771], [8.7817, 5.27393, 7.034021], [7.023039, 7.032785, 0.009431], [7.019036, 8.7875, 1.774832], [8.774065, 7.026523, 1.774252], [8.738604, 8.762431, 0.019082], [7.022746, 7.032042, 3.525571], [7.022586, 8.789998, 5.277346], [8.7817, 7.03075, 5.277201], [8.773485, 8.7875, 3.529281], [7.023772, 7.030659, 7.03393], [7.018355, 8.78317, 8.786441], [8.77905, 7.027114, 8.789436], [8.77905, 8.786165, 7.030385]]}}, {"cell": "clean Σ5(210) tilt boundary", "dft_version": "0.2.0", "k_mesh": [5, 4, 2], "energy_eV": -451566.4246210194, "stress_GPa": [[1.6314, -0.0106, 0.0351], [-0.0106, 3.216, 0.0229], [0.0351, 0.0229, 0.1059]], "total_site_moment_bohr_magnetons": 171.86, "start_made_by": "relaxation in the learned potential PET-OMat", "start_angstrom": {"symbols": ["Co", "Co", "Co", "Co", "Co", "Co", "Co", "Co", "Co", "Co", "Co", "Co", "Co", "Co", "Co", "Co", "Co", "Co", "Co", "Co", "Co", "Co", "Co", "Co", "Co", "Co", "Co", "Co", "Co", "Co", "Co", "Co", "Co", "Co", "Co", "Co", "Co", "Co", "Co", "Co", "Co", "Co", "Co", "Co", "Co", "Co", "Co", "Co", "Co", "Co", "Co", "Co", "Co", "Co", "Co", "Co", "Co", "Co", "Co", "Co", "Co", "Co", "Co", "Co", "Co", "Co", "Co", "Co", "Co", "Co", "Co", "Co", "Co", "Co", "Co", "Co", "Co", "Co", "Co", "Co", "Co", "Co", "Co", "Co", "Co", "Co", "Co", "Co"], "cell": [[7.0276, 0.0, 0.0], [0.0, 7.857096, -0.0], [-1.7569, -0.78571, 17.805987]], "positions": [[1.753147, 3.133728, 14.070207], [3.510207, 4.693011, 14.590036], [1.753363, 6.259583, 15.442981], [1.753302, 3.944539, 16.295298], [3.510115, 5.486709, 17.005949], [5.267083, -0.78548, 17.817278], [1.753352, 1.585137, 0.82262], [3.510165, 3.127307, 1.533271], [3.510104, 0.812263, 2.385587], [1.75326, 2.378835, 3.238532], [3.510319, 3.938118, 3.758361], [1.752694, 5.520577, 12.975297], [1.753119, 3.137698, 11.877654], [3.509909, 4.696283, 11.354159], [3.509965, 2.325697, 10.513047], [1.753144, 3.947771, 9.649158], [1.753283, 1.571649, 8.914284], [3.510322, 3.124075, 8.17941], [1.753502, 4.74615, 7.315522], [1.753558, 2.375563, 6.474409], [3.510348, 3.934149, 5.950914], [3.510773, 1.551269, 4.853271], [3.510047, 7.062276, 14.070207], [5.267107, 0.764463, 14.590036], [3.510263, 2.331036, 15.442981], [3.510202, 0.015991, 16.295298], [5.267015, 1.558161, 17.005949], [-0.003617, 3.143068, 17.817278], [3.510252, 5.513685, 0.82262], [5.267065, 7.055855, 1.533271], [5.267004, 4.740811, 2.385587], [3.51016, 6.307383, 3.238532], [5.267219, 0.00957, 3.758361], [3.509594, 1.59203, 12.975297], [3.510019, 7.066245, 11.877654], [5.266809, 0.767735, 11.354159], [5.266865, 6.254244, 10.513047], [3.510044, 0.019223, 9.649158], [3.510183, 5.500197, 8.914284], [5.267222, 7.052623, 8.17941], [3.510402, 0.817602, 7.315522], [3.510458, 6.304111, 6.474409], [5.267248, 0.005601, 5.950914], [5.267673, 5.479817, 4.853271], [5.266947, 3.133728, 14.070207], [-0.003593, 4.693011, 14.590036], [5.267163, 6.259583, 15.442981], [5.267102, 3.944539, 16.295298], [-0.003685, 5.486709, 17.005949], [1.753283, -0.78548, 17.817278], [5.267152, 1.585137, 0.82262], [-0.003635, 3.127307, 1.533271], [-0.003696, 0.812263, 2.385587], [5.26706, 2.378835, 3.238532], [-0.003481, 3.938118, 3.758361], [5.266494, 5.520577, 12.975297], [5.266919, 3.137698, 11.877654], [-0.003891, 4.696283, 11.354159], [-0.003835, 2.325697, 10.513047], [5.266944, 3.947771, 9.649158], [5.267083, 1.571649, 8.914284], [-0.003478, 3.124075, 8.17941], [5.267302, 4.74615, 7.315522], [5.267358, 2.375563, 6.474409], [-0.003452, 3.934149, 5.950914], [-0.003027, 1.551269, 4.853271], [-0.003753, 7.062276, 14.070207], [1.753307, 0.764463, 14.590036], [-0.003537, 2.331036, 15.442981], [-0.003598, 0.015991, 16.295298], [1.753215, 1.558161, 17.005949], [3.510183, 3.143068, 17.817278], [-0.003548, 5.513685, 0.82262], [1.753265, 7.055855, 1.533271], [1.753204, 4.740811, 2.385587], [-0.00364, 6.307383, 3.238532], [1.753419, 0.00957, 3.758361], [-0.004206, 1.59203, 12.975297], [-0.003781, 7.066245, 11.877654], [1.753009, 0.767735, 11.354159], [1.753065, 6.254244, 10.513047], [-0.003756, 0.019223, 9.649158], [-0.003617, 5.500197, 8.914284], [1.753422, 7.052623, 8.17941], [-0.003398, 0.817602, 7.315522], [-0.003342, 6.304111, 6.474409], [1.753448, 0.005601, 5.950914], [1.753873, 5.479817, 4.853271]]}, "relaxed_by_dft_angstrom": {"symbols": ["Co", "Co", "Co", "Co", "Co", "Co", "Co", "Co", "Co", "Co", "Co", "Co", "Co", "Co", "Co", "Co", "Co", "Co", "Co", "Co", "Co", "Co", "Co", "Co", "Co", "Co", "Co", "Co", "Co", "Co", "Co", "Co", "Co", "Co", "Co", "Co", "Co", "Co", "Co", "Co", "Co", "Co", "Co", "Co", "Co", "Co", "Co", "Co", "Co", "Co", "Co", "Co", "Co", "Co", "Co", "Co", "Co", "Co", "Co", "Co", "Co", "Co", "Co", "Co", "Co", "Co", "Co", "Co", "Co", "Co", "Co", "Co", "Co", "Co", "Co", "Co", "Co", "Co", "Co", "Co", "Co", "Co", "Co", "Co", "Co", "Co", "Co", "Co"], "cell": [[7.0276, 0.0, 0.0], [0.0, 7.857096, 0.0], [-1.7569, -0.78571, 17.805987]], "positions": [[1.753403, 3.126752, 14.063715], [3.510309, 4.68473, 14.605615], [1.753304, 6.254845, 15.459917], [1.75337, 3.94184, 16.287407], [3.510266, 5.491234, 17.007361], [5.267083, -0.78548, 17.817278], [1.753201, 1.580612, 0.821207], [3.510097, 3.130007, 1.541161], [3.510163, 0.817001, 2.368651], [1.753158, 2.387116, 3.222953], [3.510063, 3.945094, 3.764853], [1.753025, 5.52484, 12.976732], [1.752983, 3.131037, 11.879602], [3.509924, 4.687573, 11.351225], [3.509956, 2.321942, 10.498071], [1.753191, 3.946679, 9.653115], [1.753283, 1.571649, 8.914284], [3.510276, 3.125167, 8.175454], [1.753511, 4.749904, 7.330497], [1.753543, 2.384273, 6.477343], [3.510484, 3.940809, 5.948966], [3.510442, 1.547006, 4.851836], [3.510303, 7.0553, 14.063715], [5.267209, 0.756182, 14.605615], [3.510204, 2.326297, 15.459917], [3.51027, 0.013292, 16.287407], [5.267166, 1.562686, 17.007361], [-0.003617, 3.143068, 17.817278], [3.510101, 5.50916, 0.821207], [5.266997, 7.058555, 1.541161], [5.267063, 4.745549, 2.368651], [3.510058, 6.315664, 3.222953], [5.266963, 0.016546, 3.764853], [3.509925, 1.596292, 12.976732], [3.509883, 7.059585, 11.879602], [5.266824, 0.759025, 11.351225], [5.266856, 6.25049, 10.498071], [3.510091, 0.018131, 9.653115], [3.510183, 5.500197, 8.914284], [5.267176, 7.053715, 8.175454], [3.510411, 0.821356, 7.330497], [3.510443, 6.312821, 6.477343], [5.267384, 0.012261, 5.948966], [5.267342, 5.475554, 4.851836], [5.267203, 3.126752, 14.063715], [-0.003491, 4.68473, 14.605615], [5.267104, 6.254845, 15.459917], [5.26717, 3.94184, 16.287407], [-0.003534, 5.491234, 17.007361], [1.753283, -0.78548, 17.817278], [5.267001, 1.580612, 0.821207], [-0.003703, 3.130007, 1.541161], [-0.003637, 0.817001, 2.368651], [5.266958, 2.387116, 3.222953], [-0.003737, 3.945094, 3.764853], [5.266825, 5.52484, 12.976732], [5.266783, 3.131037, 11.879602], [-0.003876, 4.687573, 11.351225], [-0.003844, 2.321942, 10.498071], [5.266991, 3.946679, 9.653115], [5.267083, 1.571649, 8.914284], [-0.003524, 3.125167, 8.175454], [5.267311, 4.749904, 7.330497], [5.267343, 2.384273, 6.477343], [-0.003316, 3.940809, 5.948966], [-0.003358, 1.547006, 4.851836], [-0.003497, 7.0553, 14.063715], [1.753409, 0.756182, 14.605615], [-0.003596, 2.326297, 15.459917], [-0.00353, 0.013292, 16.287407], [1.753366, 1.562686, 17.007361], [3.510183, 3.143068, 17.817278], [-0.003699, 5.50916, 0.821207], [1.753197, 7.058555, 1.541161], [1.753263, 4.745549, 2.368651], [-0.003742, 6.315664, 3.222953], [1.753163, 0.016546, 3.764853], [-0.003875, 1.596292, 12.976732], [-0.003917, 7.059585, 11.879602], [1.753024, 0.759025, 11.351225], [1.753056, 6.25049, 10.498071], [-0.003709, 0.018131, 9.653115], [-0.003617, 5.500197, 8.914284], [1.753376, 7.053715, 8.175454], [-0.003389, 0.821356, 7.330497], [-0.003357, 6.312821, 6.477343], [1.753584, 0.012261, 5.948966], [1.753542, 5.475554, 4.851836]]}}, {"cell": "Σ5(210) tilt boundary with one F", "site": "in place of one Co, 0.9 Å from site 1, with like sites only 2.18 Å apart, 4 neighbours at 1.97–2.16 Å and the next at 2.57", "energy_from_the_grain_eV": -1.903, "dft_version": "0.2.0", "k_mesh": [5, 4, 2], "energy_eV": -447243.020562215, "stress_GPa": [[1.5439, -0.0015, 0.0246], [-0.0015, 2.4473, 0.1717], [0.0246, 0.1717, -0.301]], "total_site_moment_bohr_magnetons": 170.43, "start_made_by": "relaxation in the learned potential PET-MAD", "start_angstrom": {"symbols": ["Co", "Co", "Co", "Co", "Co", "Co", "Co", "Co", "Co", "Co", "Co", "Co", "Co", "Co", "Co", "Co", "Co", "Co", "Co", "Co", "Co", "Co", "Co", "Co", "Co", "Co", "Co", "Co", "Co", "Co", "Co", "Co", "Co", "Co", "Co", "Co", "Co", "Co", "Co", "Co", "Co", "Co", "Co", "Co", "Co", "Co", "Co", "Co", "Co", "Co", "Co", "Co", "Co", "Co", "Co", "Co", "Co", "Co", "Co", "Co", "Co", "Co", "Co", "Co", "Co", "Co", "Co", "Co", "Co", "Co", "Co", "Co", "Co", "Co", "Co", "Co", "Co", "Co", "F", "Co", "Co", "Co", "Co", "Co", "Co", "Co", "Co", "Co"], "cell": [[7.0276, 0.0, 0.0], [0.0, 7.857096, 0.0], [-1.7569, -0.78571, 17.805987]], "positions": [[1.768781, 3.107787, 14.087272], [3.501495, 4.669974, 14.648923], [1.729054, 6.234246, 15.434713], [1.745996, 3.922441, 16.302048], [3.495587, 5.475815, 17.012858], [5.257787, -0.807773, 17.814399], [1.744397, 1.551993, 0.800024], [3.500801, 3.108155, 1.546256], [3.501673, 0.798418, 2.368429], [1.746709, 2.368014, 3.219931], [3.502105, 3.926323, 3.770405], [1.807946, 5.449717, 12.996824], [1.774012, 3.148041, 11.880397], [3.514471, 4.703245, 11.331243], [3.510641, 2.307984, 10.503418], [1.758013, 3.95644, 9.658758], [1.75257, 1.58481, 8.889607], [3.516435, 3.135889, 8.170184], [1.766955, 4.759861, 7.343696], [1.757132, 2.393399, 6.466915], [3.513843, 3.94888, 5.952116], [3.508877, 1.539426, 4.8513], [3.495204, 7.044103, 14.060545], [5.252973, 0.740525, 14.611655], [3.502208, 2.304787, 15.483689], [3.502101, -0.009418, 16.290449], [5.26336, 1.53638, 17.01416], [-0.012375, 3.125642, 17.833609], [3.503338, 5.490429, 0.826465], [5.258601, 7.042143, 1.543612], [5.261092, 4.727691, 2.376665], [3.506206, 6.300203, 3.227267], [5.260476, 0.001538, 3.76929], [3.501602, 1.583378, 12.999073], [3.525135, 7.054804, 11.866455], [5.224428, 0.791692, 11.308285], [5.307357, 6.255676, 10.537603], [3.521019, 0.018248, 9.643046], [3.516084, 5.511324, 8.916674], [5.275692, 7.058956, 8.190104], [3.515278, 0.827914, 7.321341], [3.513313, 6.321699, 6.469814], [5.27378, 0.013263, 5.953008], [5.268662, 5.471668, 4.860045], [5.234274, 3.11717, 14.090547], [-0.010516, 4.6577, 14.579684], [5.277583, 6.234559, 15.433737], [5.255358, 3.924576, 16.303127], [-0.012754, 5.464726, 17.012935], [1.744067, -0.806934, 17.815677], [5.259772, 1.560306, 0.825879], [-0.009652, 3.108473, 1.546521], [-0.008215, 0.797598, 2.368064], [5.262737, 2.370304, 3.22658], [-0.009654, 3.924779, 3.772659], [5.215016, 5.476317, 12.988271], [5.243872, 3.160136, 11.873824], [0.001974, 4.706671, 11.378181], [-0.005137, 2.357468, 10.493493], [5.278379, 3.96529, 9.655714], [5.275754, 1.582121, 8.902714], [0.000351, 3.136598, 8.169866], [5.261587, 4.76135, 7.342463], [5.269526, 2.393178, 6.468226], [0.000835, 3.954916, 5.956719], [-0.002627, 1.537385, 4.865897], [-0.027749, 6.971956, 13.936639], [1.750319, 0.744989, 14.648521], [-0.013742, 2.318165, 15.486702], [-0.013899, -0.035953, 16.230929], [1.738112, 1.537738, 17.018489], [3.50227, 3.122708, 17.828222], [-0.014325, 5.491374, 0.825557], [1.745799, 7.039585, 1.54224], [1.746265, 4.730399, 2.377864], [-0.010462, 6.299921, 3.226593], [1.746249, -0.001449, 3.768054], [-0.053891, 1.828187, 13.051363], [0.252274, 7.798624, 12.202795], [1.814142, 0.776278, 11.265456], [1.74304, 6.237003, 10.520571], [-0.006578, 0.025617, 9.647363], [0.000562, 5.517853, 8.951153], [1.753354, 7.058798, 8.188765], [-0.001784, 0.81958, 7.345655], [0.000446, 6.314805, 6.480277], [1.752942, 0.016441, 5.952384], [1.751209, 5.472253, 4.859526]]}, "relaxed_by_dft_angstrom": {"symbols": ["Co", "Co", "Co", "Co", "Co", "Co", "Co", "Co", "Co", "Co", "Co", "Co", "Co", "Co", "Co", "Co", "Co", "Co", "Co", "Co", "Co", "Co", "Co", "Co", "Co", "Co", "Co", "Co", "Co", "Co", "Co", "Co", "Co", "Co", "Co", "Co", "Co", "Co", "Co", "Co", "Co", "Co", "Co", "Co", "Co", "Co", "Co", "Co", "Co", "Co", "Co", "Co", "Co", "Co", "Co", "Co", "Co", "Co", "Co", "Co", "Co", "Co", "Co", "Co", "Co", "Co", "Co", "Co", "Co", "Co", "Co", "Co", "Co", "Co", "Co", "Co", "Co", "Co", "F", "Co", "Co", "Co", "Co", "Co", "Co", "Co", "Co", "Co"], "cell": [[7.0276, 0.0, 0.0], [0.0, 7.857096, 0.0], [-1.7569, -0.78571, 17.805987]], "positions": [[1.836463, 3.112275, 14.09261], [3.510497, 4.678446, 14.73336], [1.731576, 6.226579, 15.444856], [1.741013, 3.910486, 16.315311], [3.510248, 5.465436, 17.030015], [5.276738, -0.820978, 17.81384], [1.752542, 1.542326, 0.807753], [3.506767, 3.10363, 1.545726], [3.5075, 0.791506, 2.36586], [1.755687, 2.362033, 3.216996], [3.512154, 3.921442, 3.768912], [1.918818, 5.429939, 12.993109], [1.756683, 3.182708, 11.882322], [3.509941, 4.704836, 11.250753], [3.511465, 2.344677, 10.495066], [1.732219, 3.961663, 9.641481], [1.753446, 1.586275, 8.919793], [3.51008, 3.144059, 8.178709], [1.7545, 4.763795, 7.328253], [1.747659, 2.392665, 6.473503], [3.509763, 3.943135, 5.948901], [3.510326, 1.536685, 4.847293], [3.509237, 7.059482, 14.062642], [5.276803, 0.74114, 14.638928], [3.510008, 2.2847, 15.52002], [3.510031, -0.031295, 16.300176], [5.282344, 1.524332, 17.022367], [-0.003987, 3.117143, 17.841565], [3.508127, 5.485912, 0.836383], [5.267449, 7.037388, 1.546104], [5.267177, 4.725875, 2.381155], [3.509392, 6.294302, 3.22967], [5.262296, -0.002564, 3.764235], [3.50822, 1.569869, 12.975914], [3.509018, 7.064057, 11.868877], [5.233333, 0.786023, 11.295482], [5.293217, 6.257104, 10.504115], [3.510683, 0.034251, 9.649853], [3.510108, 5.52022, 8.917683], [5.258626, 7.064021, 8.171657], [3.51045, 0.836597, 7.327751], [3.509684, 6.325447, 6.47266], [5.276283, 0.02229, 5.948344], [5.264708, 5.470952, 4.851883], [5.183358, 3.11166, 14.092858], [-0.004142, 4.614052, 14.523509], [5.288475, 6.227112, 15.445058], [5.279263, 3.910534, 16.315371], [-0.003801, 5.454296, 17.004859], [1.743233, -0.821448, 17.812778], [5.267645, 1.55282, 0.819167], [-0.000482, 3.101568, 1.543721], [-0.001138, 0.791437, 2.373758], [5.264294, 2.3639, 3.218101], [-0.006076, 3.91894, 3.764567], [5.101206, 5.43113, 12.99318], [5.264218, 3.184482, 11.883025], [-0.003257, 4.818258, 11.499996], [-0.00423, 2.383275, 10.464685], [5.287764, 3.961679, 9.64078], [5.267112, 1.586045, 8.918768], [-0.003296, 3.140766, 8.154483], [5.266101, 4.763895, 7.326634], [5.273242, 2.392287, 6.473485], [-0.002748, 3.957939, 5.941808], [-0.003713, 1.540571, 4.843934], [-0.002116, 6.8984, 13.928217], [1.743547, 0.741866, 14.641391], [-0.003914, 2.315384, 15.476074], [-0.003837, -0.037618, 16.21465], [1.737861, 1.524607, 17.023616], [3.51032, 3.116274, 17.836902], [-0.001855, 5.485825, 0.837275], [1.752672, 7.029488, 1.541785], [1.75291, 4.723254, 2.387389], [-0.003257, 6.296517, 3.235695], [1.757883, -0.00656, 3.765754], [-0.003967, 1.870017, 13.038], [-0.000468, 7.872326, 12.214328], [1.785919, 0.785084, 11.289033], [1.726611, 6.257, 10.50354], [-0.004476, 0.018122, 9.645971], [-0.003799, 5.514047, 8.907288], [1.761601, 7.064481, 8.17222], [-0.003548, 0.824585, 7.353519], [-0.00274, 6.321541, 6.487507], [1.744316, 0.024611, 5.949151], [1.755914, 5.469978, 4.85275]]}}, {"cell": "Σ5(210) tilt boundary with one F", "site": "interstitial, 5 neighbours at 2.03–2.11 Å and the next at 2.98", "energy_from_the_grain_eV": -1.791, "dft_version": "0.2.0", "k_mesh": [5, 4, 2], "energy_eV": -452374.4067968131, "stress_GPa": [[-0.5272, -0.3116, 0.0382], [-0.3116, 1.1688, -0.0371], [0.0382, -0.0371, -2.0238]], "total_site_moment_bohr_magnetons": 171.93, "start_made_by": "relaxation in the learned potential PET-MAD", "start_angstrom": {"symbols": ["Co", "Co", "Co", "Co", "Co", "Co", "Co", "Co", "Co", "Co", "Co", "Co", "Co", "Co", "Co", "Co", "Co", "Co", "Co", "Co", "Co", "Co", "Co", "Co", "Co", "Co", "Co", "Co", "Co", "Co", "Co", "Co", "Co", "Co", "Co", "Co", "Co", "Co", "Co", "Co", "Co", "Co", "Co", "Co", "Co", "Co", "Co", "Co", "Co", "Co", "Co", "Co", "Co", "Co", "Co", "Co", "Co", "Co", "Co", "Co", "Co", "Co", "Co", "Co", "Co", "Co", "Co", "Co", "Co", "Co", "Co", "Co", "Co", "Co", "Co", "Co", "Co", "Co", "Co", "Co", "Co", "Co", "Co", "Co", "Co", "Co", "Co", "Co", "F"], "cell": [[7.0276, 0.0, 0.0], [0.0, 7.857096, 0.0], [-1.7569, -0.78571, 17.805987]], "positions": [[1.762701, 3.113366, 14.065935], [3.518882, 4.670449, 14.597315], [1.763464, 6.243641, 15.451262], [1.761792, 3.931761, 16.275388], [3.519088, 5.479788, 16.991032], [5.275913, -0.795215, 17.790699], [1.754928, 1.571842, 0.780614], [3.53169, 3.133135, 1.509485], [3.526628, 0.790369, 2.321502], [1.861109, 2.352189, 3.055243], [3.551148, 3.938713, 3.763551], [1.764086, 5.514649, 12.985745], [1.762197, 3.1152, 11.891157], [3.518222, 4.671825, 11.38024], [3.521599, 2.305987, 10.530903], [1.760651, 3.939903, 9.678913], [1.759853, 1.559148, 8.970191], [3.534283, 3.125199, 8.22117], [1.757848, 4.741321, 7.345103], [1.848845, 2.345108, 6.66794], [3.550443, 3.930162, 5.963611], [3.59871, 1.494969, 4.85782], [3.519339, 7.042943, 14.068712], [5.276356, 0.74445, 14.600466], [3.520673, 2.317112, 15.455685], [3.520589, 0.00628, 16.275652], [5.276787, 1.556388, 16.99516], [0.005272, 3.140173, 17.801857], [3.506697, 5.510361, 0.78478], [5.269866, 7.055099, 1.504585], [5.264593, 4.753547, 2.325656], [3.49929, 6.286201, 3.181402], [5.21313, -0.037236, 3.724686], [3.524238, 1.589388, 12.986951], [3.522827, 7.04142, 11.896445], [5.277083, 0.746078, 11.380964], [5.274993, 6.233119, 10.522935], [3.518062, 0.007235, 9.693134], [3.505652, 5.495827, 8.96461], [5.268211, 7.047045, 8.222337], [3.527857, 0.789277, 7.386033], [3.500353, 6.282033, 6.532879], [5.2192, -0.044785, 5.996131], [5.240867, 5.500847, 4.858027], [5.276852, 3.114247, 14.070051], [0.007654, 4.671343, 14.598364], [5.275847, 6.242697, 15.450597], [5.28176, 3.935092, 16.275683], [0.002949, 5.485242, 16.988265], [1.761431, -0.794239, 17.788695], [5.289315, 1.576455, 0.796531], [0.004339, 3.130005, 1.53513], [0.003402, 0.802956, 2.348859], [5.289126, 2.371788, 3.203241], [-0.087292, 4.065098, 3.732032], [5.27628, 5.511657, 12.987872], [5.278802, 3.118486, 11.893407], [0.009609, 4.674058, 11.381446], [0.005327, 2.3101, 10.522632], [5.279084, 3.939414, 9.684051], [5.28659, 1.561826, 8.952275], [0.00247, 3.121471, 8.195708], [5.263015, 4.756015, 7.385633], [5.286408, 2.364531, 6.512809], [-0.094928, 4.053441, 5.989941], [-0.175273, 1.126869, 4.852912], [0.005558, 7.040411, 14.062797], [1.763529, 0.744146, 14.59727], [0.006663, 2.315376, 15.455278], [0.005016, 0.002516, 16.260242], [1.764535, 1.552757, 16.987581], [3.522202, 3.138917, 17.79705], [0.010973, 5.505683, 0.797962], [1.759388, 7.051978, 1.513662], [1.761149, 4.74298, 2.365405], [0.0079, 6.357574, 3.196738], [1.795883, 0.001086, 3.753754], [0.002345, 1.590513, 12.988057], [-0.000679, 7.043096, 11.894047], [1.760795, 0.739523, 11.406667], [1.758725, 6.240181, 10.529224], [0.004785, 0.005911, 9.689721], [0.010137, 5.492511, 8.951566], [1.759672, 7.043619, 8.214491], [0.002571, 0.802789, 7.363389], [0.008383, 6.345856, 6.523419], [1.792862, -0.006702, 5.972004], [1.775203, 5.542808, 4.856638], [1.090724, 2.735092, 4.869547]]}, "relaxed_by_dft_angstrom": {"symbols": ["Co", "Co", "Co", "Co", "Co", "Co", "Co", "Co", "Co", "Co", "Co", "Co", "Co", "Co", "Co", "Co", "Co", "Co", "Co", "Co", "Co", "Co", "Co", "Co", "Co", "Co", "Co", "Co", "Co", "Co", "Co", "Co", "Co", "Co", "Co", "Co", "Co", "Co", "Co", "Co", "Co", "Co", "Co", "Co", "Co", "Co", "Co", "Co", "Co", "Co", "Co", "Co", "Co", "Co", "Co", "Co", "Co", "Co", "Co", "Co", "Co", "Co", "Co", "Co", "Co", "Co", "Co", "Co", "Co", "Co", "Co", "Co", "Co", "Co", "Co", "Co", "Co", "Co", "Co", "Co", "Co", "Co", "Co", "Co", "Co", "Co", "Co", "Co", "F"], "cell": [[7.0276, 0.0, 0.0], [0.0, 7.857096, 0.0], [-1.7569, -0.78571, 17.805987]], "positions": [[1.763467, 3.114608, 14.067361], [3.523202, 4.671967, 14.584389], [1.76537, 6.237016, 15.442983], [1.765071, 3.93396, 16.2715], [3.524606, 5.485862, 16.985811], [5.275705, -0.786571, 17.77771], [1.745471, 1.585391, 0.769324], [3.538501, 3.159551, 1.493827], [3.516237, 0.841374, 2.263958], [1.833173, 2.361802, 3.042974], [3.536801, 3.915132, 3.756425], [1.754074, 5.511598, 12.985978], [1.755278, 3.115397, 11.892071], [3.520084, 4.666036, 11.399897], [3.523105, 2.313146, 10.53284], [1.75571, 3.942772, 9.677788], [1.749464, 1.564025, 8.985235], [3.538238, 3.150711, 8.235192], [1.761334, 4.761687, 7.357696], [1.831957, 2.346524, 6.686027], [3.535965, 3.900993, 5.966225], [3.595697, 1.580804, 4.857132], [3.51961, 7.042133, 14.06571], [5.276528, 0.742552, 14.587811], [3.521811, 2.316313, 15.448657], [3.522152, 0.007828, 16.271157], [5.277611, 1.561198, 16.984849], [-0.000114, 3.14698, 17.799644], [3.519625, 5.519969, 0.767888], [5.297587, 7.066893, 1.501284], [5.276357, 4.763531, 2.354529], [3.498057, 6.248855, 3.069211], [5.102958, -0.056708, 3.726973], [3.525333, 1.596731, 12.990448], [3.524044, 7.030172, 11.898427], [5.274074, 0.738534, 11.392094], [5.2835, 6.236337, 10.528428], [3.5196, 0.007251, 9.702609], [3.520659, 5.499985, 8.987187], [5.295616, 7.059282, 8.227804], [3.518667, 0.84357, 7.445704], [3.495863, 6.236412, 6.656233], [5.099657, -0.074464, 5.991585], [5.146682, 5.483613, 4.857647], [5.278998, 3.117943, 14.073906], [0.005732, 4.670086, 14.596742], [5.276841, 6.243781, 15.443177], [5.278334, 3.942778, 16.287521], [0.002749, 5.48744, 16.992672], [1.764607, -0.790359, 17.778001], [5.293795, 1.585914, 0.779039], [-0.00678, 3.127436, 1.529882], [0.002183, 0.800286, 2.337181], [5.285439, 2.351679, 3.172351], [-0.020883, 4.114828, 3.704101], [5.289324, 5.508674, 12.986639], [5.287036, 3.115674, 11.898567], [0.008377, 4.678064, 11.362225], [0.006741, 2.306837, 10.532684], [5.289207, 3.947372, 9.689557], [5.288809, 1.567352, 8.975523], [-0.008208, 3.111796, 8.203807], [5.275596, 4.763876, 7.353957], [5.283203, 2.337961, 6.549077], [-0.019756, 4.101882, 6.02425], [-0.123574, 0.799695, 4.862625], [0.00808, 7.042007, 14.069832], [1.765831, 0.742934, 14.582967], [0.007045, 2.314193, 15.448913], [0.007447, 0.007579, 16.266299], [1.766196, 1.560019, 16.987079], [3.530974, 3.150311, 17.792666], [0.005773, 5.521044, 0.828176], [1.739288, 7.072382, 1.513021], [1.762814, 4.762453, 2.351268], [0.022752, 6.424888, 3.385634], [1.917331, 1.7e-05, 3.751957], [0.003175, 1.584607, 12.993724], [0.006698, 7.042442, 11.901093], [1.770282, 0.73898, 11.408546], [1.75821, 6.239824, 10.520366], [0.005768, 0.010858, 9.7028], [0.005031, 5.504014, 8.912542], [1.741449, 7.063148, 8.2138], [0.000993, 0.79331, 7.377921], [0.023837, 6.415476, 6.32874], [1.921034, -0.011125, 5.966558], [1.917149, 5.528666, 4.858462], [0.797787, 2.613709, 4.862482]]}}, {"cell": "Σ5(210) tilt boundary with one F", "site": "in place of one Co, 1.0 Å from site 1, with like sites only 2.18 Å apart, 4 neighbours at 1.99–2.11 Å and the next at 2.67", "energy_from_the_grain_eV": -1.692, "dft_version": "0.2.0", "k_mesh": [5, 4, 2], "energy_eV": -447242.8113654656, "stress_GPa": [[1.3245, 0.1203, -0.1616], [0.1203, 2.5363, 0.2433], [-0.1616, 0.2433, 0.1529]], "total_site_moment_bohr_magnetons": 170.59, "start_made_by": "relaxation in the learned potential PET-MAD", "start_angstrom": {"symbols": ["Co", "Co", "Co", "Co", "Co", "Co", "Co", "Co", "Co", "Co", "Co", "Co", "Co", "Co", "Co", "Co", "Co", "Co", "Co", "Co", "Co", "Co", "F", "Co", "Co", "Co", "Co", "Co", "Co", "Co", "Co", "Co", "Co", "Co", "Co", "Co", "Co", "Co", "Co", "Co", "Co", "Co", "Co", "Co", "Co", "Co", "Co", "Co", "Co", "Co", "Co", "Co", "Co", "Co", "Co", "Co", "Co", "Co", "Co", "Co", "Co", "Co", "Co", "Co", "Co", "Co", "Co", "Co", "Co", "Co", "Co", "Co", "Co", "Co", "Co", "Co", "Co", "Co", "Co", "Co", "Co", "Co", "Co", "Co", "Co", "Co", "Co", "Co"], "cell": [[7.0276, 0.0, 0.0], [0.0, 7.857096, 0.0], [-1.7569, -0.78571, 17.805987]], "positions": [[1.734242, 3.101995, 14.082058], [3.495673, 4.605965, 14.621773], [1.815394, 6.229433, 15.43344], [1.768503, 3.915652, 16.291679], [3.522335, 5.468457, 16.987411], [5.273358, -0.808682, 17.818826], [1.765996, 1.559924, 0.829649], [3.519059, 3.10901, 1.542162], [3.51522, 0.796665, 2.377478], [1.755695, 2.370838, 3.230731], [3.519454, 3.923976, 3.77127], [1.703113, 5.488378, 12.983033], [1.700392, 3.178462, 11.880418], [3.474323, 4.733023, 11.394742], [3.47957, 2.368977, 10.49933], [1.724361, 3.98496, 9.658793], [1.721773, 1.603595, 8.924181], [3.479818, 3.154415, 8.176676], [1.719098, 4.779024, 7.345841], [1.729121, 2.406705, 6.484875], [3.480608, 3.9692, 5.956414], [3.503154, 1.549891, 4.86432], [4.279524, 7.059937, 13.7916], [5.310287, 0.755376, 14.614477], [3.515193, 2.290579, 15.447249], [3.506164, -0.013781, 16.283475], [5.273104, 1.530669, 17.011022], [0.010943, 3.113076, 17.825684], [3.514983, 5.486943, 0.818838], [5.275558, 7.034253, 1.545701], [5.27731, 4.727445, 2.370582], [3.513002, 6.29832, 3.222274], [5.272881, -0.00549, 3.776499], [3.477508, 1.79631, 12.934398], [3.367211, 7.171229, 12.060869], [5.232269, 0.79774, 11.351649], [5.199015, 6.299581, 10.559884], [3.47323, 0.030243, 9.731253], [3.47707, 5.529754, 8.930711], [5.229855, 7.08589, 8.200229], [3.480205, 0.837513, 7.365963], [3.482367, 6.336565, 6.492288], [5.233507, 0.036154, 5.966331], [5.256878, 5.482297, 4.861655], [5.296405, 3.113003, 14.068571], [0.022464, 4.665827, 14.629479], [5.316698, 6.210171, 15.504818], [5.283794, 3.906962, 16.288466], [0.006079, 5.470214, 17.007575], [1.768715, -0.810251, 17.812557], [5.274001, 1.551667, 0.806847], [0.004809, 3.107746, 1.544563], [0.003003, 0.797088, 2.375178], [5.270794, 2.364619, 3.2067], [-0.00117, 3.924569, 3.772536], [5.332186, 5.435388, 12.956376], [5.256625, 3.173982, 11.868628], [-0.031585, 4.72015, 11.323632], [-0.038145, 2.350735, 10.492633], [5.228597, 3.989317, 9.656994], [5.229968, 1.601208, 8.927172], [-0.034318, 3.155623, 8.183256], [5.23846, 4.779302, 7.341509], [5.238746, 2.406035, 6.488956], [-0.03258, 3.966937, 5.957408], [-0.017879, 1.550632, 4.863344], [0.074033, 7.024631, 14.088657], [1.788086, 0.72392, 14.571903], [-0.006914, 2.267451, 15.453017], [0.02504, -0.013373, 16.296475], [1.767723, 1.531221, 16.995758], [3.520383, 3.117505, 17.824409], [0.016748, 5.487044, 0.817955], [1.76465, 7.038429, 1.552726], [1.760712, 4.723324, 2.372954], [0.000257, 6.29872, 3.223288], [1.757354, -0.001653, 3.777868], [-0.012715, 1.596601, 12.968004], [-0.035206, 7.094184, 11.895158], [1.705834, 0.812509, 11.363405], [1.742453, 6.286437, 10.538367], [-0.039883, 0.050433, 9.663766], [-0.046216, 5.538371, 8.923618], [1.72287, 7.083494, 8.196324], [-0.032371, 0.84734, 7.341696], [-0.030556, 6.340773, 6.489097], [1.729227, 0.037078, 5.965497], [1.741609, 5.480708, 4.863915]]}, "relaxed_by_dft_angstrom": {"symbols": ["Co", "Co", "Co", "Co", "Co", "Co", "Co", "Co", "Co", "Co", "Co", "Co", "Co", "Co", "Co", "Co", "Co", "Co", "Co", "Co", "Co", "Co", "F", "Co", "Co", "Co", "Co", "Co", "Co", "Co", "Co", "Co", "Co", "Co", "Co", "Co", "Co", "Co", "Co", "Co", "Co", "Co", "Co", "Co", "Co", "Co", "Co", "Co", "Co", "Co", "Co", "Co", "Co", "Co", "Co", "Co", "Co", "Co", "Co", "Co", "Co", "Co", "Co", "Co", "Co", "Co", "Co", "Co", "Co", "Co", "Co", "Co", "Co", "Co", "Co", "Co", "Co", "Co", "Co", "Co", "Co", "Co", "Co", "Co", "Co", "Co", "Co", "Co"], "cell": [[7.0276, 0.0, 0.0], [0.0, 7.857096, 0.0], [-1.7569, -0.78571, 17.805987]], "positions": [[1.693243, 3.125091, 14.064172], [3.474362, 4.633179, 14.531236], [1.815435, 6.230965, 15.45912], [1.770506, 3.906671, 16.313774], [3.501155, 5.462096, 17.029125], [5.264579, -0.80805, 17.8283], [1.751322, 1.558013, 0.827817], [3.509903, 3.100965, 1.537823], [3.509349, 0.795253, 2.385379], [1.744398, 2.364553, 3.222292], [3.499739, 3.917988, 3.76625], [1.612503, 5.457982, 13.000337], [1.677433, 3.187614, 11.870224], [3.479547, 4.742886, 11.434857], [3.489439, 2.391015, 10.500387], [1.747605, 3.975295, 9.632659], [1.740721, 1.59879, 8.92033], [3.492052, 3.159657, 8.163618], [1.730363, 4.783246, 7.333131], [1.739096, 2.407837, 6.4831], [3.488981, 3.969996, 5.94702], [3.495801, 1.545933, 4.863272], [4.460426, 6.969718, 13.698651], [5.206503, 0.80058, 14.606953], [3.494156, 2.325406, 15.458519], [3.492516, -0.017046, 16.272268], [5.259413, 1.527734, 17.008007], [-0.002756, 3.116767, 17.817355], [3.5091, 5.486561, 0.837711], [5.262468, 7.035409, 1.556334], [5.261325, 4.724039, 2.386847], [3.50588, 6.298969, 3.241835], [5.267417, -0.002706, 3.787123], [3.502981, 1.849525, 12.934297], [3.276758, 7.176142, 12.114578], [5.229119, 0.799953, 11.350027], [5.202117, 6.307367, 10.56738], [3.480159, 0.027068, 9.760114], [3.492836, 5.527511, 8.924978], [5.229781, 7.079975, 8.209635], [3.4884, 0.837236, 7.37305], [3.489507, 6.334238, 6.490395], [5.23541, 0.031992, 5.971864], [5.253578, 5.472837, 4.853221], [5.324295, 3.128739, 14.080847], [0.016784, 4.67609, 14.749669], [5.222265, 6.203457, 15.507655], [5.251666, 3.905104, 16.310497], [0.004163, 5.47702, 17.03579], [1.750353, -0.809732, 17.836164], [5.262304, 1.548318, 0.814422], [-0.010223, 3.104539, 1.54135], [-0.012178, 0.796986, 2.375498], [5.263267, 2.365161, 3.228285], [-0.0051, 3.922297, 3.76964], [5.512973, 5.315804, 12.977748], [5.306617, 3.177805, 11.864599], [-0.001347, 4.743405, 11.227123], [-0.035174, 2.352011, 10.472845], [5.230769, 3.990178, 9.644314], [5.229269, 1.596009, 8.928179], [-0.029955, 3.155113, 8.17383], [5.247779, 4.785135, 7.329473], [5.242245, 2.406244, 6.478015], [-0.022922, 3.962751, 5.951323], [-0.014797, 1.543925, 4.864456], [0.090481, 7.066063, 14.102883], [1.859339, 0.730513, 14.498733], [0.012307, 2.256455, 15.457134], [-0.003809, -0.021382, 16.294197], [1.756828, 1.524576, 17.003751], [3.50838, 3.11304, 17.837107], [-0.007931, 5.490056, 0.835805], [1.75136, 7.042042, 1.555908], [1.74955, 4.725618, 2.379181], [-0.012628, 6.29588, 3.23465], [1.740657, -0.003441, 3.78099], [-0.025086, 1.566643, 12.966292], [0.018839, 7.110052, 11.894856], [1.720749, 0.845024, 11.338323], [1.760487, 6.286253, 10.502325], [-0.030549, 0.045548, 9.664814], [-0.033054, 5.546909, 8.912614], [1.738084, 7.081242, 8.189938], [-0.027013, 0.845692, 7.344512], [-0.022964, 6.342144, 6.470936], [1.745172, 0.037831, 5.965628], [1.740225, 5.477168, 4.851124]]}}, {"cell": "clean Σ5(310) tilt boundary", "dft_version": "0.2.0", "k_mesh": [5, 4, 2], "energy_eV": -492618.604804432, "stress_GPa": [[0.0488, 0.0481, -0.0132], [0.0481, 1.1617, 0.0395], [-0.0132, 0.0395, 0.5342]], "total_site_moment_bohr_magnetons": 187.54, "start_made_by": "relaxation in the learned potential PET-OMat", "start_angstrom": {"symbols": ["Co", "Co", "Co", "Co", "Co", "Co", "Co", "Co", "Co", "Co", "Co", "Co", "Co", "Co", "Co", "Co", "Co", "Co", "Co", "Co", "Co", "Co", "Co", "Co", "Co", "Co", "Co", "Co", "Co", "Co", "Co", "Co", "Co", "Co", "Co", "Co", "Co", "Co", "Co", "Co", "Co", "Co", "Co", "Co", "Co", "Co", "Co", "Co", "Co", "Co", "Co", "Co", "Co", "Co", "Co", "Co", "Co", "Co", "Co", "Co", "Co", "Co", "Co", "Co", "Co", "Co", "Co", "Co", "Co", "Co", "Co", "Co", "Co", "Co", "Co", "Co", "Co", "Co", "Co", "Co", "Co", "Co", "Co", "Co", "Co", "Co", "Co", "Co", "Co", "Co", "Co", "Co", "Co", "Co", "Co", "Co"], "cell": [[3.5138, 5.555806, 0.0], [-7.0276, 5.555806, 0.0], [0.0, 1.111161, 18.178242]], "positions": [[-2.636704, 10.810594, 14.196378], [-0.879789, 6.961, 14.578898], [-2.636742, 8.63243, 15.111154], [-4.393464, 4.709042, 15.663759], [-6.150515, 6.427801, 16.287619], [-0.879741, 8.071929, 16.793511], [-2.636578, 9.732866, 17.362056], [-4.393451, 5.840292, 17.896879], [-2.637217, 6.413641, 0.308053], [-0.88029, 8.076872, 0.842876], [-2.637127, 9.737809, 1.411421], [-0.880153, 5.826131, 1.917313], [-2.637203, 7.544891, 2.541173], [-0.880126, 9.177308, 3.093778], [-6.150879, 5.292933, 3.626034], [-0.880163, 6.999144, 4.008554], [-2.636998, 7.456499, 13.091003], [-0.879883, 9.191153, 13.092301], [-2.636728, 10.813626, 11.986656], [-0.880039, 6.962441, 11.600728], [-2.63668, 8.631593, 11.071899], [-4.393859, 4.705992, 10.527777], [-2.637061, 6.431985, 9.886999], [-0.880114, 8.075699, 9.394376], [-2.636754, 9.734039, 8.810556], [-4.393606, 5.821948, 8.317933], [-2.636809, 7.547941, 7.677155], [-0.880188, 9.178145, 7.133033], [-6.150629, 5.291491, 6.604204], [-0.88014, 6.996112, 6.218275], [-2.636985, 8.618585, 5.112631], [-4.39367, 4.797433, 5.113929], [0.877096, 5.254789, 14.196378], [-4.393589, 6.961, 14.578898], [0.877058, 3.076624, 15.111154], [-4.393464, 10.264847, 15.663759], [0.877085, 6.427801, 16.287619], [-4.393541, 8.071929, 16.793511], [0.877222, 4.177061, 17.362056], [2.634149, 5.840292, 17.896879], [-6.151017, 6.413641, 0.308053], [-4.39409, 8.076872, 0.842876], [0.876673, 4.182003, 1.411421], [-4.393953, 5.826131, 1.917313], [0.876597, 1.989085, 2.541173], [-4.393926, 9.177308, 3.093778], [0.876721, 5.292933, 3.626034], [-4.393963, 6.999144, 4.008554], [-6.150798, 7.456499, 13.091003], [-4.393683, 9.191153, 13.092301], [0.877072, 5.257821, 11.986656], [-4.393839, 6.962441, 11.600728], [0.87712, 3.075787, 11.071899], [-4.393859, 10.261798, 10.527777], [-6.150861, 6.431985, 9.886999], [-4.393914, 8.075699, 9.394376], [0.877046, 4.178233, 8.810556], [2.633994, 5.821948, 8.317933], [0.876991, 1.992135, 7.677155], [-4.393988, 9.178145, 7.133033], [0.876971, 5.291491, 6.604204], [-4.39394, 6.996112, 6.218275], [0.876815, 3.062779, 5.112631], [2.63393, 4.797433, 5.113929], [-2.636704, 5.254789, 14.196378], [2.634011, 6.961, 14.578898], [-2.636742, 3.076624, 15.111154], [-0.879664, 4.709042, 15.663759], [-2.636715, 6.427801, 16.287619], [-0.879741, 2.516124, 16.793511], [-2.636578, 4.177061, 17.362056], [-0.879651, 5.840292, 17.896879], [0.876583, 6.413641, 0.308053], [-0.88029, 2.521066, 0.842876], [-2.637127, 4.182003, 1.411421], [2.633647, 5.826131, 1.917313], [0.876597, 7.544891, 2.541173], [-0.880126, 3.621503, 3.093778], [-2.637079, 5.292933, 3.626034], [-0.880163, 1.443338, 4.008554], [0.876802, 7.456499, 13.091003], [-0.879883, 3.635347, 13.092301], [-2.636728, 5.257821, 11.986656], [2.633761, 6.962441, 11.600728], [-2.63668, 3.075787, 11.071899], [-0.880059, 4.705992, 10.527777], [0.876739, 6.431985, 9.886999], [-0.880114, 2.519893, 9.394376], [-2.636754, 4.178233, 8.810556], [-0.879806, 5.821948, 8.317933], [0.876991, 7.547941, 7.677155], [-0.880188, 3.62234, 7.133033], [-2.636829, 5.291491, 6.604204], [-0.88014, 1.440306, 6.218275], [-2.636985, 3.062779, 5.112631], [-0.87987, 4.797433, 5.113929]]}, "relaxed_by_dft_angstrom": {"symbols": ["Co", "Co", "Co", "Co", "Co", "Co", "Co", "Co", "Co", "Co", "Co", "Co", "Co", "Co", "Co", "Co", "Co", "Co", "Co", "Co", "Co", "Co", "Co", "Co", "Co", "Co", "Co", "Co", "Co", "Co", "Co", "Co", "Co", "Co", "Co", "Co", "Co", "Co", "Co", "Co", "Co", "Co", "Co", "Co", "Co", "Co", "Co", "Co", "Co", "Co", "Co", "Co", "Co", "Co", "Co", "Co", "Co", "Co", "Co", "Co", "Co", "Co", "Co", "Co", "Co", "Co", "Co", "Co", "Co", "Co", "Co", "Co", "Co", "Co", "Co", "Co", "Co", "Co", "Co", "Co", "Co", "Co", "Co", "Co", "Co", "Co", "Co", "Co", "Co", "Co", "Co", "Co", "Co", "Co", "Co", "Co"], "cell": [[3.5138, 5.555806, 0.0], [-7.0276, 5.555806, 0.0], [0.0, 1.111161, 18.178242]], "positions": [[-2.636446, 10.809522, 14.195969], [-0.879503, 6.940236, 14.581838], [-2.636291, 8.62345, 15.123669], [-4.393398, 4.700156, 15.673595], [-6.150312, 6.422511, 16.290955], [-0.879608, 8.066246, 16.784538], [-2.636683, 9.733011, 17.356532], [-4.393758, 5.841734, 17.901857], [-2.63691, 6.412199, 0.303075], [-0.880185, 8.076727, 0.8484], [-2.63726, 9.743492, 1.420394], [-0.880355, 5.831422, 1.913977], [-2.63727, 7.553777, 2.531337], [-0.880577, 9.186288, 3.081263], [-6.151165, 5.313697, 3.623094], [-0.880422, 7.000217, 4.008963], [-2.636435, 7.434305, 13.09108], [-0.879287, 9.23445, 13.08801], [-2.636367, 10.818494, 11.985196], [-0.879501, 6.948737, 11.59576], [-2.636293, 8.628003, 11.05985], [-4.393476, 4.69969, 10.51775], [-2.636699, 6.430099, 9.886192], [-0.87992, 8.073597, 9.393431], [-2.636948, 9.736141, 8.811501], [-4.393969, 5.823833, 8.31874], [-2.637192, 7.554242, 7.687182], [-0.880575, 9.181736, 7.145081], [-6.151167, 5.305195, 6.609172], [-0.8805, 6.991244, 6.219736], [-2.637581, 8.575288, 5.116922], [-4.394232, 4.819628, 5.113852], [0.877354, 5.253716, 14.195969], [-4.393303, 6.940236, 14.581838], [0.877509, 3.067644, 15.123669], [-4.393398, 10.255962, 15.673595], [0.877288, 6.422511, 16.290955], [-4.393408, 8.066246, 16.784538], [0.877117, 4.177205, 17.356532], [2.633842, 5.841734, 17.901857], [-6.15071, 6.412199, 0.303075], [-4.393985, 8.076727, 0.8484], [0.87654, 4.187686, 1.420394], [-4.394155, 5.831422, 1.913977], [0.87653, 1.997971, 2.531337], [-4.394377, 9.186288, 3.081263], [0.876435, 5.313697, 3.623094], [-4.394222, 7.000217, 4.008963], [-6.150235, 7.434305, 13.09108], [-4.393087, 9.23445, 13.08801], [0.877433, 5.262688, 11.985196], [-4.393301, 6.948737, 11.59576], [0.877507, 3.072197, 11.05985], [-4.393476, 10.255496, 10.51775], [-6.150499, 6.430099, 9.886192], [-4.39372, 8.073597, 9.393431], [0.876852, 4.180335, 8.811501], [2.633631, 5.823833, 8.31874], [0.876608, 1.998436, 7.687182], [-4.394375, 9.181736, 7.145081], [0.876433, 5.305195, 6.609172], [-4.3943, 6.991244, 6.219736], [0.876219, 3.019482, 5.116922], [2.633368, 4.819628, 5.113852], [-2.636446, 5.253716, 14.195969], [2.634297, 6.940236, 14.581838], [-2.636291, 3.067644, 15.123669], [-0.879598, 4.700156, 15.673595], [-2.636512, 6.422511, 16.290955], [-0.879608, 2.51044, 16.784538], [-2.636683, 4.177205, 17.356532], [-0.879958, 5.841734, 17.901857], [0.87689, 6.412199, 0.303075], [-0.880185, 2.520921, 0.8484], [-2.63726, 4.187686, 1.420394], [2.633445, 5.831422, 1.913977], [0.87653, 7.553777, 2.531337], [-0.880577, 3.630482, 3.081263], [-2.637365, 5.313697, 3.623094], [-0.880422, 1.444411, 4.008963], [0.877365, 7.434305, 13.09108], [-0.879287, 3.678644, 13.08801], [-2.636367, 5.262688, 11.985196], [2.634299, 6.948737, 11.59576], [-2.636293, 3.072197, 11.05985], [-0.879676, 4.69969, 10.51775], [0.877101, 6.430099, 9.886192], [-0.87992, 2.517791, 9.393431], [-2.636948, 4.180335, 8.811501], [-0.880169, 5.823833, 8.31874], [0.876608, 7.554242, 7.687182], [-0.880575, 3.62593, 7.145081], [-2.637367, 5.305195, 6.609172], [-0.8805, 1.435438, 6.219736], [-2.637581, 3.019482, 5.116922], [-0.880432, 4.819628, 5.113852]]}}, {"cell": "Σ5(310) tilt boundary with one F", "site": "in place of one Co, 0.9 Å from site 3, with like sites only 2.21 Å apart, 4 neighbours at 2.04–2.10 Å and the next at 2.70", "energy_from_the_grain_eV": -1.785, "dft_version": "0.2.0", "k_mesh": [5, 4, 2], "energy_eV": -488295.08435607277, "stress_GPa": [[-0.3723, -0.0218, -0.0697], [-0.0218, 0.5808, 0.4022], [-0.0697, 0.4022, 0.2776]], "total_site_moment_bohr_magnetons": 186.01, "start_made_by": "relaxation in the learned potential PET-MAD", "start_angstrom": {"symbols": ["Co", "Co", "Co", "Co", "Co", "Co", "Co", "Co", "Co", "Co", "Co", "Co", "Co", "Co", "Co", "Co", "Co", "Co", "Co", "Co", "Co", "Co", "Co", "Co", "Co", "Co", "Co", "Co", "Co", "Co", "Co", "Co", "Co", "Co", "Co", "Co", "Co", "Co", "Co", "Co", "Co", "Co", "Co", "Co", "Co", "Co", "Co", "Co", "Co", "Co", "Co", "Co", "Co", "Co", "Co", "Co", "Co", "Co", "Co", "Co", "Co", "Co", "Co", "Co", "Co", "Co", "Co", "Co", "Co", "Co", "Co", "Co", "Co", "Co", "Co", "Co", "Co", "Co", "Co", "Co", "Co", "Co", "F", "Co", "Co", "Co", "Co", "Co", "Co", "Co", "Co", "Co", "Co", "Co", "Co", "Co"], "cell": [[3.5138, 5.555806, 0.0], [-7.0276, 5.555806, 0.0], [0.0, 1.111161, 18.178242]], "positions": [[-2.651117, 10.78795, 14.205406], [-0.909988, 6.935902, 14.537041], [-2.660139, 8.604888, 15.136604], [-4.390473, 4.67616, 15.657196], [-6.159747, 6.404738, 16.309854], [-0.892365, 8.047276, 16.776365], [-2.641548, 9.715237, 17.358808], [-4.396878, 5.82942, 17.899601], [-2.636374, 6.3905, 0.298491], [-0.887112, 8.065309, 0.846892], [-2.645278, 9.736852, 1.417179], [-0.8873, 5.821234, 1.913047], [-2.645656, 7.547823, 2.525151], [-0.889149, 9.182796, 3.085618], [-6.15875, 5.311876, 3.619712], [-0.890058, 6.994416, 4.005732], [-2.718619, 7.440337, 13.083658], [-0.983359, 9.138114, 13.18521], [-2.615783, 10.840281, 11.978742], [-0.889508, 7.062866, 11.620584], [-2.649987, 8.645704, 11.066612], [-4.389508, 4.752295, 10.516571], [-2.638035, 6.45679, 9.907164], [-0.889747, 8.115566, 9.396615], [-2.640859, 9.777384, 8.812111], [-4.395613, 5.865749, 8.324066], [-2.64204, 7.581779, 7.702296], [-0.887842, 9.220228, 7.143696], [-6.157811, 5.353195, 6.614181], [-0.883158, 7.032237, 6.218329], [-2.635518, 8.583159, 5.107852], [-4.405678, 4.842073, 5.115186], [0.894046, 5.256237, 14.204846], [-4.404923, 6.917463, 14.620634], [0.892695, 3.055174, 15.142578], [-4.394729, 10.237311, 15.691254], [0.86128, 6.414937, 16.285515], [-4.391538, 8.043215, 16.80269], [0.858633, 4.170467, 17.347935], [2.619663, 5.833827, 17.902716], [-6.161017, 6.402715, 0.307309], [-4.405156, 8.069682, 0.843882], [0.865243, 4.17966, 1.419574], [-4.399998, 5.824588, 1.909667], [0.86936, 1.994403, 2.531375], [-4.399162, 9.184761, 3.086527], [0.871704, 5.307439, 3.628464], [-4.399459, 6.99867, 4.00831], [-6.092897, 7.385744, 13.10518], [-4.42319, 9.28391, 13.038306], [0.90948, 5.311297, 11.978519], [-4.379658, 6.955233, 11.571618], [0.880764, 3.102937, 11.086851], [-4.387906, 10.295789, 10.51225], [-6.154847, 6.468125, 9.879942], [-4.400039, 8.105096, 9.404304], [0.863923, 4.23745, 8.832824], [2.624595, 5.876224, 8.3198], [0.872419, 2.043145, 7.688793], [-4.389653, 9.229043, 7.177712], [0.879085, 5.340372, 6.605604], [-4.402077, 7.039916, 6.221161], [0.869886, 3.039469, 5.090773], [2.634091, 4.830423, 5.121561], [-2.731616, 5.29855, 14.041763], [2.643806, 6.918359, 14.60532], [-2.657801, 3.063057, 15.119496], [-0.914433, 4.69491, 15.630055], [-2.637982, 6.372213, 16.243109], [-0.89399, 2.501352, 16.789684], [-2.644229, 4.160813, 17.357915], [-0.890585, 5.827849, 17.893475], [0.863992, 6.401067, 0.299092], [-0.89003, 2.512975, 0.850187], [-2.644441, 4.178872, 1.420302], [2.622815, 5.823707, 1.912802], [0.868542, 7.546929, 2.531225], [-0.888553, 3.626534, 3.08966], [-2.646536, 5.309788, 3.623091], [-0.887991, 1.438112, 4.008832], [0.892328, 7.429491, 13.095286], [-0.715268, 3.531086, 13.347563], [-1.995584, 4.693583, 12.240677], [2.653792, 6.989987, 11.606175], [-2.695016, 3.102658, 11.051928], [-0.848557, 4.783075, 10.486705], [0.874983, 6.525139, 9.90812], [-0.87891, 2.573325, 9.407968], [-2.641068, 4.236115, 8.817763], [-0.880798, 5.863196, 8.312384], [0.874328, 7.600373, 7.678503], [-0.88056, 3.665347, 7.150415], [-2.645132, 5.343889, 6.604289], [-0.883601, 1.47915, 6.217011], [-2.648583, 3.038607, 5.092936], [-0.887996, 4.837826, 5.117775]]}, "relaxed_by_dft_angstrom": {"symbols": ["Co", "Co", "Co", "Co", "Co", "Co", "Co", "Co", "Co", "Co", "Co", "Co", "Co", "Co", "Co", "Co", "Co", "Co", "Co", "Co", "Co", "Co", "Co", "Co", "Co", "Co", "Co", "Co", "Co", "Co", "Co", "Co", "Co", "Co", "Co", "Co", "Co", "Co", "Co", "Co", "Co", "Co", "Co", "Co", "Co", "Co", "Co", "Co", "Co", "Co", "Co", "Co", "Co", "Co", "Co", "Co", "Co", "Co", "Co", "Co", "Co", "Co", "Co", "Co", "Co", "Co", "Co", "Co", "Co", "Co", "Co", "Co", "Co", "Co", "Co", "Co", "Co", "Co", "Co", "Co", "Co", "Co", "F", "Co", "Co", "Co", "Co", "Co", "Co", "Co", "Co", "Co", "Co", "Co", "Co", "Co"], "cell": [[3.5138, 5.555806, 0.0], [-7.0276, 5.555806, 0.0], [0.0, 1.111161, 18.178242]], "positions": [[-2.627623, 10.798433, 14.211404], [-0.907652, 6.917145, 14.557279], [-2.652374, 8.59898, 15.142501], [-4.382848, 4.677273, 15.663621], [-6.140644, 6.409506, 16.311228], [-0.900639, 8.043783, 16.784344], [-2.630658, 9.72686, 17.366302], [-4.387945, 5.827218, 17.906361], [-2.640414, 6.394542, 0.292976], [-0.88606, 8.067651, 0.850986], [-2.638259, 9.742258, 1.420228], [-0.887708, 5.824414, 1.911511], [-2.641491, 7.550992, 2.524712], [-0.887799, 9.189339, 3.083827], [-6.156975, 5.316828, 3.617704], [-0.889934, 7.002855, 4.004028], [-2.703088, 7.443996, 13.074162], [-1.049286, 9.152252, 13.161775], [-2.623489, 10.831512, 11.983282], [-0.885637, 7.063663, 11.596019], [-2.655069, 8.654593, 11.044495], [-4.411193, 4.744362, 10.488051], [-2.651949, 6.452561, 9.91584], [-0.888637, 8.105548, 9.378181], [-2.639687, 9.770603, 8.823007], [-4.413061, 5.869701, 8.315063], [-2.64857, 7.57956, 7.701233], [-0.89204, 9.214188, 7.144312], [-6.157644, 5.336409, 6.60738], [-0.886982, 7.027131, 6.21285], [-2.646232, 8.588281, 5.100755], [-4.405269, 4.843771, 5.111908], [0.906092, 5.271287, 14.203499], [-4.386788, 6.922866, 14.611915], [0.914602, 3.061017, 15.176461], [-4.384632, 10.259304, 15.703069], [0.86415, 6.416112, 16.294461], [-4.38327, 8.058874, 16.813857], [0.864769, 4.176427, 17.362187], [2.629576, 5.83859, 17.907187], [-6.152762, 6.411077, 0.310732], [-4.395687, 8.078307, 0.854216], [0.869437, 4.184075, 1.423704], [-4.396873, 5.830839, 1.912142], [0.872692, 2.001169, 2.53545], [-4.396805, 9.192044, 3.085108], [0.869824, 5.312856, 3.618222], [-4.396401, 7.0074, 4.004282], [-6.101894, 7.387084, 13.1152], [-4.415753, 9.260065, 13.095942], [0.910197, 5.305837, 11.980147], [-4.3955, 6.957741, 11.574886], [0.885847, 3.109056, 11.092693], [-4.391731, 10.302014, 10.51103], [-6.174928, 6.473139, 9.886329], [-4.412017, 8.112955, 9.393326], [0.873962, 4.222616, 8.824685], [2.62844, 5.867434, 8.321368], [0.865653, 2.044275, 7.689755], [-4.402852, 9.214056, 7.144831], [0.867664, 5.335473, 6.605675], [-4.406655, 7.026285, 6.216113], [0.872185, 3.036842, 5.104637], [2.627935, 4.842982, 5.11526], [-2.727247, 5.221937, 14.038441], [2.649051, 6.936373, 14.612044], [-2.661463, 3.050065, 15.135072], [-0.904567, 4.695853, 15.640587], [-2.641887, 6.368096, 16.245969], [-0.880564, 2.507262, 16.795734], [-2.644194, 4.157703, 17.365006], [-0.895684, 5.825983, 17.897386], [0.867404, 6.402096, 0.305801], [-0.886407, 2.516457, 0.855829], [-2.643981, 4.179007, 1.423808], [2.627378, 5.830936, 1.915072], [0.868067, 7.550429, 2.53447], [-0.887541, 3.632999, 3.085651], [-2.64465, 5.312785, 3.618771], [-0.886848, 1.450866, 4.006739], [0.878544, 7.449994, 13.117787], [-0.676204, 3.510231, 13.334711], [-1.968666, 4.671275, 12.229677], [2.635371, 6.995621, 11.613669], [-2.688189, 3.122106, 11.015753], [-0.879596, 4.805861, 10.448513], [0.878305, 6.478419, 9.896811], [-0.881436, 2.567638, 9.401481], [-2.661545, 4.232421, 8.787378], [-0.885911, 5.863719, 8.311173], [0.869417, 7.58856, 7.687526], [-0.888198, 3.661551, 7.148279], [-2.646913, 5.343097, 6.600083], [-0.887836, 1.469114, 6.217777], [-2.647683, 3.0393, 5.109026], [-0.887001, 4.838725, 5.113833]]}}, {"cell": "Σ5(310) tilt boundary with one F", "site": "in place of one Co, 0.9 Å from site 3, with like sites only 2.21 Å apart, 4 neighbours at 2.04–2.10 Å and the next at 2.70", "energy_from_the_grain_eV": -1.77, "dft_version": "0.2.0", "k_mesh": [5, 4, 2], "energy_eV": -488295.0686478952, "stress_GPa": [[-0.3986, -0.0377, 0.0451], [-0.0377, 0.6563, -0.382], [0.0451, -0.382, 0.2741]], "total_site_moment_bohr_magnetons": 185.98, "start_made_by": "relaxation in the learned potential PET-MAD", "start_angstrom": {"symbols": ["Co", "Co", "Co", "Co", "Co", "Co", "Co", "Co", "Co", "Co", "Co", "Co", "Co", "Co", "Co", "Co", "Co", "Co", "Co", "Co", "Co", "Co", "Co", "Co", "Co", "Co", "Co", "Co", "Co", "Co", "Co", "Co", "Co", "Co", "Co", "Co", "Co", "Co", "Co", "Co", "Co", "Co", "Co", "Co", "Co", "Co", "Co", "Co", "Co", "Co", "Co", "Co", "Co", "Co", "Co", "Co", "Co", "Co", "Co", "Co", "Co", "Co", "Co", "Co", "F", "Co", "Co", "Co", "Co", "Co", "Co", "Co", "Co", "Co", "Co", "Co", "Co", "Co", "Co", "Co", "Co", "Co", "Co", "Co", "Co", "Co", "Co", "Co", "Co", "Co", "Co", "Co", "Co", "Co", "Co", "Co"], "cell": [[3.5138, 5.555806, 0.0], [-7.0276, 5.555806, 0.0], [0.0, 1.111161, 18.178242]], "positions": [[-2.619677, 10.825975, 14.210935], [-0.890252, 7.042636, 14.564817], [-2.650721, 8.634128, 15.128104], [-4.390624, 4.745197, 15.683361], [-6.15401, 6.453538, 16.306477], [-0.889383, 8.101199, 16.790848], [-2.640384, 9.768166, 17.365226], [-4.396384, 5.875245, 17.904756], [-2.643195, 6.437811, 0.295934], [-0.883427, 8.109577, 0.859078], [-2.644994, 9.779062, 1.426409], [-0.882609, 5.864005, 1.922416], [-2.641122, 7.573792, 2.524037], [-0.888163, 9.21407, 3.083475], [-6.155164, 5.342279, 3.633327], [-0.891677, 7.030618, 4.01949], [-2.719018, 7.437445, 13.107646], [-0.983346, 9.134536, 13.007823], [-2.649312, 10.79428, 11.984592], [-0.909961, 6.941976, 11.65181], [-2.659537, 8.608099, 11.05637], [-4.390198, 4.673727, 10.545946], [-2.639696, 6.376318, 9.944877], [-0.892164, 8.052878, 9.410986], [-2.64224, 9.717246, 8.81966], [-4.396478, 5.808491, 8.332611], [-2.637295, 7.528669, 7.70878], [-0.88906, 9.168536, 7.1532], [-6.158978, 5.297148, 6.622259], [-0.889273, 6.975361, 6.231783], [-2.645312, 8.586186, 5.151453], [-4.401539, 4.828325, 5.123344], [0.91134, 5.296075, 14.209891], [-4.383232, 6.942255, 14.616496], [0.881715, 3.092622, 15.107328], [-4.387452, 10.291073, 15.688461], [0.876832, 6.509566, 16.276817], [-4.401611, 8.09257, 16.785053], [0.863517, 4.228217, 17.344278], [2.625701, 5.88391, 17.909733], [-6.15585, 6.448798, 0.310823], [-4.396648, 8.115747, 0.835695], [0.878638, 4.218659, 1.430225], [-4.402312, 5.866549, 1.921643], [0.875383, 2.029271, 2.542107], [-4.394108, 9.212096, 3.082621], [0.87078, 5.340899, 3.632798], [-4.39421, 7.03023, 4.020568], [-6.094631, 7.382707, 13.086283], [-4.423514, 9.280501, 13.140394], [0.892517, 5.262027, 11.984074], [-4.405164, 6.923743, 11.568147], [0.889791, 3.058055, 11.051298], [-4.394804, 10.234122, 10.512614], [-6.160494, 6.41093, 9.875746], [-4.393193, 8.048945, 9.38472], [0.858938, 4.172128, 8.829362], [2.619239, 5.813977, 8.328085], [0.866338, 1.988236, 7.693728], [-4.404342, 9.174017, 7.156683], [0.865054, 5.292493, 6.621917], [-4.396974, 6.98103, 6.234734], [0.871111, 3.027101, 5.151233], [2.625912, 4.829114, 5.121234], [-1.995587, 4.686108, 13.951968], [2.653476, 6.977179, 14.582571], [-2.699889, 3.09074, 15.143039], [-0.8463, 4.779419, 15.716656], [-2.639505, 6.44179, 16.278488], [-0.878363, 2.560192, 16.780568], [-2.640051, 4.22669, 17.355963], [-0.881508, 5.874231, 17.915716], [0.875862, 6.451645, 0.318326], [-0.881357, 2.554275, 0.858255], [-2.642363, 4.220783, 1.431044], [2.629478, 5.867044, 1.924211], [0.871327, 7.585238, 2.5436], [-0.88261, 3.658197, 3.083066], [-2.644585, 5.340021, 3.632216], [-0.883493, 1.474088, 4.020209], [0.892847, 7.426561, 13.096306], [-0.716426, 3.529409, 12.846234], [-2.726237, 5.305348, 12.148931], [2.64359, 6.923613, 11.581629], [-2.656983, 3.06667, 11.07608], [-0.914652, 4.692707, 10.569827], [0.860714, 6.421716, 9.90095], [-0.894508, 2.506423, 9.396546], [-2.646022, 4.161875, 8.819696], [-0.891384, 5.807711, 8.339562], [0.862569, 7.539926, 7.703841], [-0.89241, 3.616981, 7.151087], [-2.64419, 5.291881, 6.620895], [-0.894376, 1.42596, 6.230245], [-2.646705, 3.026717, 5.141948], [-0.888466, 4.827483, 5.119184]]}, "relaxed_by_dft_angstrom": {"symbols": ["Co", "Co", "Co", "Co", "Co", "Co", "Co", "Co", "Co", "Co", "Co", "Co", "Co", "Co", "Co", "Co", "Co", "Co", "Co", "Co", "Co", "Co", "Co", "Co", "Co", "Co", "Co", "Co", "Co", "Co", "Co", "Co", "Co", "Co", "Co", "Co", "Co", "Co", "Co", "Co", "Co", "Co", "Co", "Co", "Co", "Co", "Co", "Co", "Co", "Co", "Co", "Co", "Co", "Co", "Co", "Co", "Co", "Co", "Co", "Co", "Co", "Co", "Co", "Co", "F", "Co", "Co", "Co", "Co", "Co", "Co", "Co", "Co", "Co", "Co", "Co", "Co", "Co", "Co", "Co", "Co", "Co", "Co", "Co", "Co", "Co", "Co", "Co", "Co", "Co", "Co", "Co", "Co", "Co", "Co", "Co"], "cell": [[3.5138, 5.555806, 0.0], [-7.0276, 5.555806, 0.0], [0.0, 1.111161, 18.178242]], "positions": [[-2.628124, 10.822225, 14.207677], [-0.885916, 7.055828, 14.59069], [-2.654496, 8.649606, 15.146088], [-4.413931, 4.746853, 15.712835], [-6.17242, 6.464173, 16.301668], [-0.889436, 8.098664, 16.808225], [-2.641212, 9.766491, 17.359189], [-4.409133, 5.880678, 17.914264], [-2.648003, 6.435166, 0.298989], [-0.892805, 8.105525, 0.859487], [-2.643515, 9.773808, 1.430195], [-0.889963, 5.8609, 1.927236], [-2.649496, 7.579776, 2.543402], [-0.89117, 9.207893, 3.091667], [-6.158356, 5.338182, 3.635376], [-0.889333, 7.020695, 4.021386], [-2.704171, 7.447836, 13.112859], [-1.044956, 9.14788, 13.038857], [-2.624572, 10.7997, 11.979817], [-0.908826, 6.922443, 11.635397], [-2.652531, 8.600329, 11.047593], [-4.379138, 4.67317, 10.538079], [-2.639413, 6.369374, 9.947854], [-0.901524, 8.04907, 9.405685], [-2.632829, 9.727666, 8.810335], [-4.38562, 5.805959, 8.325656], [-2.638214, 7.531308, 7.71265], [-0.890935, 9.171458, 7.149342], [-6.153996, 5.305792, 6.619007], [-0.889988, 6.982623, 6.23175], [-2.644157, 8.584052, 5.132485], [-4.402325, 4.828701, 5.123043], [0.913588, 5.297679, 14.212302], [-4.393068, 6.947241, 14.61032], [0.891209, 3.102286, 15.10094], [-4.391442, 10.301006, 15.691235], [0.878005, 6.472049, 16.290223], [-4.409005, 8.10407, 16.795466], [0.874029, 4.216231, 17.356017], [2.628592, 5.882004, 17.908059], [-6.159374, 6.452279, 0.311089], [-4.401742, 8.108108, 0.859557], [0.868601, 4.217042, 1.430062], [-4.401967, 5.860544, 1.925627], [0.871357, 2.026735, 2.541206], [-4.402083, 9.209034, 3.092824], [0.870441, 5.338655, 3.63582], [-4.403385, 7.019596, 4.02365], [-6.102884, 7.383219, 13.076743], [-4.422215, 9.263909, 13.090445], [0.90035, 5.275277, 11.986693], [-4.38748, 6.925564, 11.574522], [0.910115, 3.05917, 11.015122], [-4.386056, 10.253256, 10.499821], [-6.142322, 6.411766, 9.875052], [-4.382638, 8.060768, 9.374827], [0.865899, 4.176266, 8.816281], [2.627178, 5.818446, 8.322761], [0.874514, 1.995551, 7.68733], [-4.392029, 9.182275, 7.147464], [0.868394, 5.297329, 6.617297], [-4.390247, 6.990546, 6.235401], [0.875546, 3.028251, 5.128279], [2.628249, 4.83431, 5.121837], [-1.957946, 4.66427, 13.961315], [2.636026, 6.991007, 14.58018], [-2.688678, 3.120657, 15.174154], [-0.876565, 4.803976, 15.755103], [-2.653416, 6.442769, 16.271165], [-0.880339, 2.559034, 16.788412], [-2.659144, 4.225807, 17.385088], [-0.887102, 5.878784, 17.916881], [0.871192, 6.444334, 0.313124], [-0.886454, 2.554108, 0.857467], [-2.647254, 4.216852, 1.430944], [2.627099, 5.859008, 1.925076], [0.868621, 7.582675, 2.543378], [-0.886118, 3.653797, 3.087856], [-2.646155, 5.337778, 3.6385], [-0.886449, 1.467641, 4.018919], [0.880761, 7.446701, 13.074037], [-0.676118, 3.504181, 12.852641], [-2.731064, 5.228513, 12.161777], [2.649452, 6.935383, 11.576863], [-2.659084, 3.049398, 11.059052], [-0.908786, 4.693566, 10.558583], [0.86335, 6.420176, 9.893547], [-0.881742, 2.5116, 9.389778], [-2.645877, 4.157886, 8.812188], [-0.896322, 5.804838, 8.334268], [0.865752, 7.542126, 7.693573], [-0.886503, 3.621934, 7.146796], [-2.642336, 5.292114, 6.616238], [-0.889843, 1.437499, 6.228224], [-2.649101, 3.025452, 5.129102], [-0.886513, 4.824651, 5.118195]]}}, {"cell": "Σ5(310) tilt boundary with one F", "site": "interstitial, with the grains slid, 4 neighbours at 2.03–2.12 Å and the next at 2.62", "energy_from_the_grain_eV": -1.629, "dft_version": "0.2.0", "k_mesh": [5, 4, 2], "energy_eV": -493426.42098173685, "stress_GPa": [[-2.0667, 0.0072, -0.8833], [0.0072, -1.0627, -1.0134], [-0.8833, -1.0134, -1.6049]], "total_site_moment_bohr_magnetons": 187.41, "start_made_by": "relaxation in the learned potential PET-MAD", "start_angstrom": {"symbols": ["Co", "Co", "Co", "Co", "Co", "Co", "Co", "Co", "Co", "Co", "Co", "Co", "Co", "Co", "Co", "Co", "Co", "Co", "Co", "Co", "Co", "Co", "Co", "Co", "Co", "Co", "Co", "Co", "Co", "Co", "Co", "Co", "Co", "Co", "Co", "Co", "Co", "Co", "Co", "Co", "Co", "Co", "Co", "Co", "Co", "Co", "Co", "Co", "Co", "Co", "Co", "Co", "Co", "Co", "Co", "Co", "Co", "Co", "Co", "Co", "Co", "Co", "Co", "Co", "Co", "Co", "Co", "Co", "Co", "Co", "Co", "Co", "Co", "Co", "Co", "Co", "Co", "Co", "Co", "Co", "Co", "Co", "Co", "Co", "Co", "Co", "Co", "Co", "Co", "Co", "Co", "Co", "Co", "Co", "Co", "Co", "F"], "cell": [[3.5138, 5.555806, 0.0], [-7.0276, 5.555806, 0.0], [0.0, 1.111161, 18.178242]], "positions": [[-2.709798, 10.186852, 14.282649], [-0.85597, 6.420814, 14.170406], [-2.322123, 8.089272, 15.368341], [-4.344048, 4.293527, 15.770002], [-5.9416, 6.069295, 16.245534], [-0.83566, 7.66337, 17.0067], [-2.599043, 9.424216, 17.449738], [-4.349553, 5.51609, 17.960958], [-2.616064, 6.036659, 0.398576], [-0.866935, 7.701884, 0.968227], [-2.612658, 9.39152, 1.489664], [-0.869256, 5.450883, 2.020175], [-2.621873, 7.152211, 2.624304], [-0.870754, 8.788776, 3.11338], [-6.135725, 4.907726, 3.713267], [-0.86341, 6.545444, 4.228009], [-2.664544, 7.920475, 13.145198], [-0.916423, 9.673924, 12.700093], [-2.688437, 11.381816, 12.168908], [-0.918369, 7.452287, 11.632143], [-2.673086, 9.162528, 11.039525], [-4.438058, 5.249128, 10.547741], [-2.68118, 6.948159, 9.947799], [-0.918348, 8.588533, 9.463225], [-2.678362, 10.30276, 8.865603], [-4.432416, 6.395251, 8.305145], [-2.668386, 8.110506, 7.7412], [-0.920267, 9.778806, 7.378995], [-6.171834, 5.858487, 6.352575], [-0.900036, 7.599364, 6.287811], [-2.638284, 8.22193, 4.802085], [-4.386745, 4.424557, 5.209082], [0.85838, 4.634586, 14.336063], [-4.432507, 6.190929, 13.99571], [2.533521, 2.850508, 14.628639], [-4.374228, 10.187182, 15.907999], [0.79391, 6.018587, 16.307689], [-4.300472, 7.730871, 16.88459], [0.900557, 3.796189, 17.426532], [2.655691, 5.508379, 18.042182], [-6.104924, 6.042447, 0.345223], [-4.362628, 7.691469, 0.921826], [0.890697, 3.808266, 1.475478], [-4.37507, 5.450278, 2.023153], [0.899012, 1.590591, 2.615327], [-4.377553, 8.780682, 3.094917], [0.889686, 4.897497, 3.68876], [-4.380518, 6.544937, 4.227763], [-6.234848, 7.988343, 13.189827], [-4.456834, 9.739645, 12.637707], [0.81667, 5.833175, 12.190105], [-4.457552, 7.463455, 11.63985], [0.820274, 3.591655, 11.053726], [-4.439006, 10.819389, 10.518845], [-6.196519, 6.946876, 9.937821], [-4.432689, 8.592408, 9.461121], [0.836706, 4.7386, 8.864872], [2.595414, 6.396587, 8.285881], [0.849901, 2.555752, 7.740497], [-4.432535, 9.777952, 7.371624], [0.864833, 5.86896, 6.331983], [-4.412404, 7.597022, 6.287472], [0.881795, 2.666047, 4.790601], [2.637146, 4.416217, 5.196135], [-2.624533, 4.719328, 14.246492], [2.46536, 6.303884, 13.898352], [-2.717694, 2.593404, 15.373238], [-0.929344, 4.326411, 15.784871], [-2.613427, 5.996804, 16.291686], [-0.915479, 2.151004, 16.916993], [-2.625107, 3.788199, 17.499391], [-0.876122, 5.45919, 17.986591], [0.922729, 6.00967, 0.428922], [-0.851297, 2.117531, 0.934915], [-2.618282, 3.825567, 1.504098], [2.668714, 5.457199, 2.054936], [0.891402, 7.156029, 2.633025], [-0.863168, 3.226048, 3.101573], [-2.628496, 4.908171, 3.711894], [-0.866435, 0.991593, 4.237922], [0.82942, 7.981185, 13.148542], [-0.912577, 4.160019, 12.729624], [-2.679423, 5.817351, 12.149788], [2.569707, 7.480388, 11.619467], [-2.676925, 3.610826, 11.03947], [-0.928995, 5.244669, 10.536658], [0.831538, 6.933864, 9.927259], [-0.921638, 3.036607, 9.447967], [-2.678723, 4.748836, 8.853286], [-0.91609, 6.396138, 8.305548], [0.847397, 8.111404, 7.734061], [-0.914301, 4.231134, 7.368169], [-2.653503, 5.861791, 6.3533], [-0.889559, 2.05369, 6.285088], [-2.636129, 2.671806, 4.808105], [-0.868223, 4.421917, 5.195704], [0.065457, 1.89514, 15.139889]]}, "relaxed_by_dft_angstrom": {"symbols": ["Co", "Co", "Co", "Co", "Co", "Co", "Co", "Co", "Co", "Co", "Co", "Co", "Co", "Co", "Co", "Co", "Co", "Co", "Co", "Co", "Co", "Co", "Co", "Co", "Co", "Co", "Co", "Co", "Co", "Co", "Co", "Co", "Co", "Co", "Co", "Co", "Co", "Co", "Co", "Co", "Co", "Co", "Co", "Co", "Co", "Co", "Co", "Co", "Co", "Co", "Co", "Co", "Co", "Co", "Co", "Co", "Co", "Co", "Co", "Co", "Co", "Co", "Co", "Co", "Co", "Co", "Co", "Co", "Co", "Co", "Co", "Co", "Co", "Co", "Co", "Co", "Co", "Co", "Co", "Co", "Co", "Co", "Co", "Co", "Co", "Co", "Co", "Co", "Co", "Co", "Co", "Co", "Co", "Co", "Co", "Co", "F"], "cell": [[3.5138, 5.555806, 0.0], [-7.0276, 5.555806, 0.0], [0.0, 1.111161, 18.178242]], "positions": [[-2.703804, 10.223927, 14.234172], [-0.865103, 6.498109, 14.222949], [-2.428874, 8.12364, 15.400666], [-4.369637, 4.338406, 15.790891], [-5.963858, 6.075516, 16.294406], [-0.843868, 7.61332, 16.976574], [-2.575253, 9.407947, 17.485835], [-4.330309, 5.459599, 18.009695], [-2.609146, 5.995859, 0.379263], [-0.855784, 7.660891, 0.94295], [-2.595978, 9.342093, 1.508646], [-0.861831, 5.427275, 2.039936], [-2.615406, 7.106311, 2.614286], [-0.859214, 8.743601, 3.117776], [-6.133854, 4.90824, 3.728041], [-0.865316, 6.525607, 4.260037], [-2.656065, 8.027332, 13.130336], [-0.911454, 9.687018, 12.721653], [-2.689293, 11.364585, 12.177962], [-0.910864, 7.483977, 11.624412], [-2.679762, 9.201646, 11.033219], [-4.427812, 5.309772, 10.538851], [-2.686483, 6.975565, 9.960839], [-0.919772, 8.624285, 9.460513], [-2.670972, 10.358494, 8.846664], [-4.433184, 6.445439, 8.29658], [-2.666846, 8.11893, 7.778598], [-0.921031, 9.821914, 7.385196], [-6.165828, 5.877886, 6.288709], [-0.897195, 7.682392, 6.275759], [-2.636273, 8.22223, 4.815659], [-4.380084, 4.341358, 5.191236], [0.83108, 4.608513, 14.294575], [-4.342151, 6.182617, 14.058986], [2.46803, 2.829647, 14.567065], [-4.325639, 10.139502, 15.947437], [0.837202, 5.969599, 16.293859], [-4.277703, 7.727393, 16.875647], [0.925319, 3.752584, 17.414361], [2.673996, 5.481631, 18.06733], [-6.080998, 6.004294, 0.367438], [-4.350628, 7.670036, 0.918622], [0.893647, 3.748673, 1.472815], [-4.361912, 5.443186, 2.042928], [0.900701, 1.538772, 2.603161], [-4.37849, 8.742725, 3.099226], [0.888838, 4.898318, 3.706967], [-4.37467, 6.526922, 4.261727], [-6.3165, 7.968193, 13.139631], [-4.467763, 9.769901, 12.641346], [0.783237, 5.829911, 12.161355], [-4.468004, 7.478146, 11.709351], [0.81146, 3.624505, 11.04498], [-4.456207, 10.861142, 10.490735], [-6.191766, 6.966081, 9.953965], [-4.440097, 8.610952, 9.482802], [0.836399, 4.800706, 8.827054], [2.602958, 6.445108, 8.278261], [0.853969, 2.566048, 7.77204], [-4.418027, 9.812975, 7.394798], [0.866698, 5.878236, 6.291764], [-4.40603, 7.673931, 6.282583], [0.881529, 2.651333, 4.807223], [2.633315, 4.332261, 5.191333], [-2.584543, 4.651152, 14.238932], [2.368049, 6.296564, 13.97736], [-2.753207, 2.568912, 15.374341], [-0.910918, 4.327949, 15.830548], [-2.605877, 5.959864, 16.292548], [-0.887461, 2.074853, 16.923415], [-2.634946, 3.761759, 17.49227], [-0.873561, 5.40576, 18.002503], [0.895469, 5.961998, 0.388508], [-0.850156, 2.072864, 0.903795], [-2.613399, 3.764258, 1.502414], [2.660511, 5.441331, 2.062686], [0.894454, 7.094322, 2.610301], [-0.863399, 3.171325, 3.098655], [-2.616976, 4.905043, 3.720241], [-0.87137, 0.967064, 4.267619], [0.839676, 8.060957, 13.121052], [-0.916111, 4.188602, 12.706774], [-2.654804, 5.844834, 12.175046], [2.544636, 7.461766, 11.601371], [-2.671589, 3.657853, 11.011806], [-0.923152, 5.30255, 10.494565], [0.828586, 6.974808, 9.929609], [-0.917088, 3.062851, 9.445402], [-2.681206, 4.807783, 8.828311], [-0.925291, 6.448067, 8.280805], [0.845634, 8.123955, 7.76215], [-0.918792, 4.26942, 7.380602], [-2.647588, 5.881642, 6.286152], [-0.888316, 2.130364, 6.279319], [-2.631856, 2.658908, 4.812991], [-0.865121, 4.335011, 5.181443], [0.058992, 1.947934, 15.086592]]}}, {"cell": "Σ5(310) tilt boundary with one F", "site": "in place of one Co, 0.9 Å from site 1, 5 neighbours at 2.07–2.38 Å and the next at 2.84", "energy_from_the_grain_eV": -1.248, "dft_version": "0.2.0", "k_mesh": [5, 4, 2], "energy_eV": -488294.54734080035, "stress_GPa": [[-0.0853, 0.4059, -0.0174], [0.4059, 0.6218, -0.1048], [-0.0174, -0.1048, 0.2879]], "total_site_moment_bohr_magnetons": 185.88, "start_made_by": "relaxation in the learned potential PET-MAD", "start_angstrom": {"symbols": ["Co", "Co", "Co", "Co", "Co", "Co", "Co", "Co", "Co", "Co", "Co", "Co", "Co", "Co", "Co", "Co", "Co", "Co", "Co", "Co", "Co", "Co", "Co", "Co", "Co", "Co", "Co", "Co", "Co", "Co", "Co", "Co", "Co", "Co", "Co", "Co", "Co", "Co", "Co", "Co", "Co", "Co", "Co", "Co", "Co", "Co", "Co", "Co", "Co", "Co", "Co", "Co", "Co", "Co", "Co", "Co", "Co", "Co", "Co", "Co", "Co", "Co", "Co", "Co", "Co", "Co", "Co", "Co", "Co", "Co", "Co", "Co", "Co", "Co", "Co", "Co", "Co", "Co", "Co", "Co", "F", "Co", "Co", "Co", "Co", "Co", "Co", "Co", "Co", "Co", "Co", "Co", "Co", "Co", "Co", "Co"], "cell": [[3.5138, 5.555806, 0.0], [-7.0276, 5.555806, 0.0], [0.0, 1.111161, 18.178242]], "positions": [[-2.674959, 10.870611, 14.221863], [-0.884876, 6.932959, 14.614831], [-2.649214, 8.652559, 15.129616], [-4.40761, 4.723886, 15.673484], [-6.178523, 6.473478, 16.278941], [-0.878168, 8.083273, 16.78176], [-2.641124, 9.757461, 17.364674], [-4.402186, 5.874358, 17.884262], [-2.637558, 6.429291, 0.309572], [-0.879244, 8.09788, 0.846326], [-2.635619, 9.75987, 1.427117], [-0.877035, 5.847173, 1.914543], [-2.631183, 7.566014, 2.53595], [-0.872459, 9.196497, 3.077352], [-6.141658, 5.324024, 3.63329], [-0.87652, 7.009886, 4.015902], [-2.629353, 7.43588, 13.101638], [-1.045266, 9.444971, 13.248361], [-2.641054, 10.813783, 11.98788], [-0.879904, 6.81996, 11.604004], [-2.613714, 8.604771, 11.068957], [-4.384946, 4.665905, 10.543489], [-2.601297, 6.406521, 9.909342], [-0.859266, 8.040924, 9.413368], [-2.616686, 9.70199, 8.811746], [-4.390045, 5.798373, 8.343117], [-2.619413, 7.51982, 7.704132], [-0.861348, 9.156531, 7.153133], [-6.134657, 5.275885, 6.608149], [-0.86543, 6.964272, 6.229563], [-2.625293, 8.565797, 5.142499], [-4.376149, 4.805596, 5.118838], [0.893341, 5.279159, 14.176157], [-4.392092, 6.964648, 14.591484], [0.884152, 3.097752, 15.123497], [-4.404537, 10.297711, 15.680182], [0.893802, 6.449869, 16.266775], [-4.393935, 8.089381, 16.792171], [0.880845, 4.191808, 17.366852], [2.636343, 5.859722, 17.909614], [-6.152921, 6.430527, 0.311387], [-4.392117, 8.092942, 0.852419], [0.879203, 4.203704, 1.425069], [-4.390419, 5.845884, 1.919169], [0.879398, 2.01154, 2.541147], [-4.388076, 9.195209, 3.082969], [0.879457, 5.322052, 3.631863], [-4.387027, 7.009661, 4.016979], [-6.136897, 7.456556, 13.095917], [-4.357277, 9.227923, 13.113862], [0.910491, 5.192927, 11.994531], [-4.378805, 6.924876, 11.603231], [0.898675, 3.035072, 11.046443], [-4.372473, 10.228795, 10.525903], [-6.152016, 6.409411, 9.909425], [-4.374693, 8.040906, 9.393985], [0.899881, 4.145684, 8.802624], [2.655072, 5.785233, 8.31844], [0.898172, 1.965306, 7.689925], [-4.375081, 9.151024, 7.141796], [0.889438, 5.279154, 6.609889], [-4.368422, 6.955465, 6.22949], [0.885928, 3.011511, 5.140717], [2.643728, 4.81169, 5.115591], [-2.63596, 5.270407, 14.210853], [2.56933, 6.999773, 14.498179], [-2.627562, 3.097911, 15.162256], [-0.860849, 4.715864, 15.659575], [-2.61644, 6.453818, 16.285661], [-0.880953, 2.526561, 16.770346], [-2.638378, 4.191779, 17.344831], [-0.871696, 5.859005, 17.904559], [0.881674, 6.428772, 0.30397], [-0.878905, 2.537525, 0.849751], [-2.638211, 4.199457, 1.402817], [2.636268, 5.846314, 1.921817], [0.878248, 7.565346, 2.533798], [-0.881289, 3.641366, 3.075143], [-2.6316, 5.324914, 3.623919], [-0.877961, 1.456902, 4.016003], [0.299661, 7.884721, 12.807418], [-0.832914, 3.723262, 13.17779], [-2.630829, 5.22728, 11.998536], [2.626175, 6.911036, 11.667539], [-2.551408, 3.052113, 11.019044], [-0.849521, 4.656648, 10.529081], [0.913139, 6.385101, 9.91328], [-0.85479, 2.47364, 9.398309], [-2.622392, 4.138779, 8.832454], [-0.856405, 5.793315, 8.325234], [0.893281, 7.51782, 7.699202], [-0.864737, 3.598906, 7.142389], [-2.623829, 5.276399, 6.630886], [-0.864864, 1.408921, 6.227061], [-2.626925, 3.006178, 5.139363], [-0.877926, 4.809882, 5.117166]]}, "relaxed_by_dft_angstrom": {"symbols": ["Co", "Co", "Co", "Co", "Co", "Co", "Co", "Co", "Co", "Co", "Co", "Co", "Co", "Co", "Co", "Co", "Co", "Co", "Co", "Co", "Co", "Co", "Co", "Co", "Co", "Co", "Co", "Co", "Co", "Co", "Co", "Co", "Co", "Co", "Co", "Co", "Co", "Co", "Co", "Co", "Co", "Co", "Co", "Co", "Co", "Co", "Co", "Co", "Co", "Co", "Co", "Co", "Co", "Co", "Co", "Co", "Co", "Co", "Co", "Co", "Co", "Co", "Co", "Co", "Co", "Co", "Co", "Co", "Co", "Co", "Co", "Co", "Co", "Co", "Co", "Co", "Co", "Co", "Co", "Co", "F", "Co", "Co", "Co", "Co", "Co", "Co", "Co", "Co", "Co", "Co", "Co", "Co", "Co", "Co", "Co"], "cell": [[3.5138, 5.555806, 0.0], [-7.0276, 5.555806, 0.0], [0.0, 1.111161, 18.178242]], "positions": [[-2.739767, 10.867248, 14.218126], [-0.795847, 6.906186, 14.615376], [-2.633658, 8.624129, 15.121022], [-4.401645, 4.72401, 15.666224], [-6.160498, 6.43507, 16.297916], [-0.866758, 8.073891, 16.783207], [-2.623518, 9.731946, 17.364851], [-4.384827, 5.838445, 17.900575], [-2.625122, 6.410838, 0.305664], [-0.866414, 8.07665, 0.852564], [-2.624028, 9.740781, 1.427842], [-0.869558, 5.831174, 1.920694], [-2.62635, 7.549687, 2.535634], [-0.872158, 9.182136, 3.088857], [-6.139905, 5.310645, 3.630597], [-0.874944, 6.993785, 4.015831], [-2.615721, 7.413162, 13.098804], [-1.106881, 9.573539, 13.112523], [-2.706823, 10.862703, 11.974682], [-0.827346, 6.849525, 11.562019], [-2.618576, 8.615744, 11.076244], [-4.397351, 4.709543, 10.521641], [-2.632114, 6.419832, 9.895872], [-0.86644, 8.05988, 9.407023], [-2.621597, 9.719911, 8.813319], [-4.384889, 5.807718, 8.322942], [-2.625506, 7.539793, 7.696791], [-0.868535, 9.169347, 7.149746], [-6.13708, 5.2933, 6.610096], [-0.874259, 6.980246, 6.225266], [-2.623541, 8.568529, 5.119621], [-4.379936, 4.818881, 5.119985], [0.97115, 5.252568, 14.182102], [-4.397941, 6.925314, 14.559724], [0.884866, 3.0734, 15.133149], [-4.393019, 10.242765, 15.735402], [0.908963, 6.407376, 16.312646], [-4.38937, 8.056861, 16.784671], [0.883838, 4.172233, 17.384382], [2.645125, 5.848153, 17.924328], [-6.140407, 6.408943, 0.318494], [-4.379923, 8.07307, 0.853793], [0.887395, 4.188747, 1.431581], [-4.382657, 5.828144, 1.918401], [0.889334, 1.995622, 2.5394], [-4.382597, 9.184302, 3.087081], [0.885482, 5.312622, 3.635659], [-4.380539, 6.996513, 4.012915], [-6.189724, 7.461147, 13.096578], [-4.358177, 9.204381, 13.087218], [0.950911, 5.223605, 11.990625], [-4.389578, 6.929486, 11.624204], [0.876455, 3.051433, 11.054471], [-4.383517, 10.220621, 10.47802], [-6.155785, 6.424351, 9.886937], [-4.385026, 8.050663, 9.402413], [0.882683, 4.156798, 8.799301], [2.646389, 5.810676, 8.307882], [0.88778, 1.982633, 7.679132], [-4.377276, 9.168551, 7.14813], [0.883721, 5.288197, 6.613397], [-4.376629, 6.983668, 6.224333], [0.888067, 3.011055, 5.123084], [2.644241, 4.815348, 5.119758], [-2.590522, 5.267823, 14.2005], [2.578589, 6.989732, 14.561582], [-2.590686, 3.075608, 15.177832], [-0.838571, 4.724054, 15.685299], [-2.625345, 6.430451, 16.286944], [-0.869677, 2.521806, 16.800051], [-2.625467, 4.186726, 17.349081], [-0.867751, 5.845206, 17.906469], [0.886337, 6.416629, 0.311662], [-0.875254, 2.521366, 0.86], [-2.628637, 4.185557, 1.425148], [2.642185, 5.833025, 1.927153], [0.885148, 7.554429, 2.544846], [-0.868399, 3.628407, 3.089231], [-2.626899, 5.304939, 3.623165], [-0.868138, 1.442762, 4.01583], [0.170904, 7.95079, 13.021462], [-0.791466, 3.752902, 13.103439], [-2.609863, 5.254374, 11.993112], [2.587052, 6.952946, 11.637406], [-2.594996, 3.039745, 11.033508], [-0.865141, 4.684557, 10.508668], [0.905458, 6.384538, 9.875833], [-0.88138, 2.499386, 9.394478], [-2.633512, 4.168339, 8.829791], [-0.874193, 5.809022, 8.325514], [0.880724, 7.537401, 7.690659], [-0.879937, 3.611259, 7.149106], [-2.628395, 5.288892, 6.618423], [-0.876829, 1.429569, 6.223237], [-2.632442, 3.010241, 5.113923], [-0.874726, 4.813015, 5.121319]]}}, {"cell": "clean Σ5(100) twist boundary", "dft_version": "0.2.0", "k_mesh": [4, 4, 2], "energy_eV": -513145.8008726877, "stress_GPa": [[2.1205, -0.0032, 0.052], [-0.0032, 2.1253, -0.1039], [0.052, -0.1039, 0.7762]], "total_site_moment_bohr_magnetons": 195.7, "start_made_by": "relaxation in the learned potential PET-OMat", "start_angstrom": {"symbols": ["Co", "Co", "Co", "Co", "Co", "Co", "Co", "Co", "Co", "Co", "Co", "Co", "Co", "Co", "Co", "Co", "Co", "Co", "Co", "Co", "Co", "Co", "Co", "Co", "Co", "Co", "Co", "Co", "Co", "Co", "Co", "Co", "Co", "Co", "Co", "Co", "Co", "Co", "Co", "Co", "Co", "Co", "Co", "Co", "Co", "Co", "Co", "Co", "Co", "Co", "Co", "Co", "Co", "Co", "Co", "Co", "Co", "Co", "Co", "Co", "Co", "Co", "Co", "Co", "Co", "Co", "Co", "Co", "Co", "Co", "Co", "Co", "Co", "Co", "Co", "Co", "Co", "Co", "Co", "Co", "Co", "Co", "Co", "Co", "Co", "Co", "Co", "Co", "Co", "Co", "Co", "Co", "Co", "Co", "Co", "Co", "Co", "Co", "Co", "Co"], "cell": [[7.453895, -2.484632, 0.0], [2.484632, 7.453895, 0.0], [0.041411, -0.082821, 18.012229]], "positions": [[7.555285, 2.411191, 14.566749], [2.457577, 2.412761, 14.564645], [2.53662, 4.83325, 14.547994], [4.999454, 2.428413, 14.39701], [7.508661, -0.006897, 14.579157], [8.761604, 3.664341, 16.238944], [3.777966, 3.635213, 16.248772], [6.243269, 1.19243, 16.242713], [1.264661, 1.160509, 16.253542], [1.291151, 3.660859, 16.351185], [2.486001, 7.464932, 0.010518], [7.440442, 0.000803, 0.009139], [7.444361, 2.511895, 0.010707], [2.500426, 2.479785, 0.010321], [2.503322, 4.995065, 0.011922], [1.223394, 1.243916, 1.786878], [1.245772, 3.738006, 1.681547], [8.720062, 3.747938, 1.788441], [3.739682, 3.717143, 1.787354], [6.204811, 1.275381, 1.787699], [2.422438, 2.496818, 3.469056], [2.486878, 4.914631, 3.468794], [2.488417, 7.46432, 3.637353], [7.458682, 0.075435, 3.467399], [7.521989, 2.493816, 3.467871], [2.769241, 5.7717, 12.472725], [7.165768, -0.792041, 12.474829], [6.664953, 2.788164, 12.49148], [8.703415, 1.23207, 12.642464], [3.291428, 2.215989, 12.460317], [6.980185, 1.015601, 10.80053], [1.482067, 2.015431, 10.790702], [8.460918, 2.968712, 10.796761], [2.963584, 3.974241, 10.785932], [7.464391, -2.47404, 10.688289], [8.698516, 1.25148, 9.016727], [3.215246, 2.239615, 9.018106], [2.741839, 5.705359, 9.016538], [7.203685, -0.715155, 9.016925], [6.733015, 2.747258, 9.015323], [2.964139, 3.974005, 7.240367], [4.972838, 2.495453, 7.345698], [6.980726, 1.01503, 7.238804], [1.48323, 2.018467, 7.239891], [8.462793, 2.970995, 7.239546], [7.170519, -0.787765, 5.558189], [6.658802, 2.782363, 5.558451], [8.699477, 1.253781, 5.389892], [3.285895, 2.209428, 5.559846], [2.773953, 5.778308, 5.559375], [2.586021, -0.073441, 14.566749], [7.426841, 4.897393, 14.564645], [5.021252, -0.136013, 14.547994], [2.514822, 7.397676, 14.39701], [5.024029, 4.962367, 14.579157], [3.792341, 1.17971, 16.238944], [6.262598, -1.33405, 16.248772], [3.758637, 6.161694, 16.242713], [6.233924, 3.645141, 16.253542], [6.260415, 6.145491, 16.351185], [4.970633, 2.495669, 0.010518], [4.95581, 4.970066, 0.009139], [2.475097, 0.027263, 0.010707], [7.469689, 4.964416, 0.010321], [4.987954, 0.025801, 0.011922], [6.192657, 3.728548, 1.786878], [6.215035, 6.222638, 1.681547], [3.750799, 1.263307, 1.788441], [6.224313, -1.25212, 1.787354], [3.720179, 6.244645, 1.787699], [7.391701, 4.98145, 3.469056], [4.97151, -0.054632, 3.468794], [4.973049, 2.495057, 3.637353], [4.97405, 5.044698, 3.467399], [2.552725, 0.009185, 3.467871], [5.253872, 0.802436, 12.472725], [4.681136, 4.177223, 12.474829], [1.69569, 0.303532, 12.49148], [3.734152, -1.252562, 12.642464], [8.260691, 4.700621, 12.460317], [4.495553, 5.984865, 10.80053], [6.451331, 4.500063, 10.790702], [3.491655, 0.48408, 10.796761], [5.448216, -0.995022, 10.785932], [4.979759, 2.495223, 10.688289], [3.729253, -1.233151, 9.016727], [8.184509, 4.724247, 9.018106], [5.226471, 0.736095, 9.016538], [4.719053, 4.254109, 9.016925], [1.763752, 0.262626, 9.015323], [5.448771, -0.995259, 7.240367], [7.45747, -2.473811, 7.345698], [4.496095, 5.984294, 7.238804], [6.452494, 4.503098, 7.239891], [3.49353, 0.486364, 7.239546], [4.685887, 4.181498, 5.558189], [1.689539, 0.297731, 5.558451], [3.730213, -1.230851, 5.389892], [8.255159, 4.69406, 5.559846], [5.258585, 0.809045, 5.559375]]}, "relaxed_by_dft_angstrom": {"symbols": ["Co", "Co", "Co", "Co", "Co", "Co", "Co", "Co", "Co", "Co", "Co", "Co", "Co", "Co", "Co", "Co", "Co", "Co", "Co", "Co", "Co", "Co", "Co", "Co", "Co", "Co", "Co", "Co", "Co", "Co", "Co", "Co", "Co", "Co", "Co", "Co", "Co", "Co", "Co", "Co", "Co", "Co", "Co", "Co", "Co", "Co", "Co", "Co", "Co", "Co", "Co", "Co", "Co", "Co", "Co", "Co", "Co", "Co", "Co", "Co", "Co", "Co", "Co", "Co", "Co", "Co", "Co", "Co", "Co", "Co", "Co", "Co", "Co", "Co", "Co", "Co", "Co", "Co", "Co", "Co", "Co", "Co", "Co", "Co", "Co", "Co", "Co", "Co", "Co", "Co", "Co", "Co", "Co", "Co", "Co", "Co", "Co", "Co", "Co", "Co"], "cell": [[7.453895, -2.484632, 0.0], [2.484632, 7.453895, 0.0], [0.041411, -0.082821, 18.012229]], "positions": [[7.574829, 2.418711, 14.557733], [2.432145, 2.408647, 14.555177], [2.541164, 4.8124, 14.54188], [4.997622, 2.438359, 14.390403], [7.501468, 0.018266, 14.568661], [8.760157, 3.667073, 16.238679], [3.775393, 3.638, 16.252567], [6.242209, 1.196888, 16.241998], [1.262055, 1.164891, 16.256473], [1.288668, 3.663792, 16.35432], [2.48478, 7.466717, 0.010639], [7.432556, 0.006865, 0.010212], [7.447611, 2.520779, 0.010316], [2.496038, 2.474037, 0.010935], [2.510206, 4.99364, 0.011153], [1.222444, 1.245851, 1.785334], [1.245297, 3.739597, 1.678866], [8.720533, 3.748169, 1.787261], [3.738557, 3.717602, 1.785328], [6.205424, 1.27712, 1.787202], [2.399749, 2.491655, 3.476951], [2.492056, 4.89271, 3.477289], [2.486952, 7.46588, 3.64385], [7.45224, 0.099365, 3.477366], [7.544876, 2.500732, 3.477572], [2.786984, 5.782823, 12.481741], [7.147217, -0.809918, 12.484297], [6.650999, 2.804309, 12.497594], [8.710272, 1.224636, 12.649071], [3.307243, 2.195138, 12.470813], [6.981502, 1.012804, 10.800795], [1.482753, 2.0117, 10.786907], [8.463848, 2.965188, 10.797476], [2.965526, 3.969527, 10.783001], [7.465246, -2.477787, 10.685154], [8.699212, 1.249433, 9.016606], [3.215365, 2.22967, 9.017033], [2.750897, 5.702629, 9.016929], [7.196454, -0.715217, 9.016311], [6.736006, 2.75362, 9.016092], [2.965117, 3.972084, 7.241911], [4.973826, 2.494118, 7.348379], [6.981194, 1.015268, 7.239984], [1.482923, 2.017292, 7.241917], [8.464552, 2.970443, 7.240043], [7.152775, -0.802818, 5.550295], [6.644372, 2.799658, 5.549956], [8.699845, 1.251672, 5.383395], [3.301175, 2.189917, 5.549879], [2.793218, 5.792469, 5.549673], [2.605566, -0.06592, 14.557733], [7.401409, 4.893279, 14.555177], [5.025795, -0.156864, 14.54188], [2.51299, 7.407622, 14.390403], [5.016837, 4.987529, 14.568661], [3.790894, 1.182442, 16.238679], [6.260024, -1.331263, 16.252567], [3.757577, 6.166151, 16.241998], [6.231318, 3.649522, 16.256473], [6.257931, 6.148423, 16.35432], [4.969412, 2.497453, 0.010639], [4.947925, 4.976129, 0.010212], [2.478348, 0.036147, 0.010316], [7.465301, 4.958669, 0.010935], [4.994838, 0.024376, 0.011153], [6.191707, 3.730483, 1.785334], [6.21456, 6.224229, 1.678866], [3.751269, 1.263538, 1.787261], [6.223189, -1.251661, 1.785328], [3.720792, 6.246383, 1.787202], [7.369012, 4.976286, 3.476951], [4.976688, -0.076554, 3.477289], [4.971583, 2.496616, 3.64385], [4.967609, 5.068629, 3.477366], [2.575613, 0.016101, 3.477572], [5.271616, 0.813559, 12.481741], [4.662586, 4.159346, 12.484297], [1.681735, 0.319677, 12.497594], [3.741009, -1.259995, 12.649071], [8.276506, 4.679769, 12.470813], [4.49687, 5.982068, 10.800795], [6.452016, 4.496331, 10.786907], [3.494584, 0.480557, 10.797476], [5.450158, -0.999736, 10.783001], [4.980614, 2.491477, 10.685154], [3.729948, -1.235199, 9.016606], [8.184628, 4.714302, 9.017033], [5.235528, 0.733366, 9.016929], [4.711823, 4.254047, 9.016311], [1.766742, 0.268989, 9.016092], [5.449749, -0.99718, 7.241911], [7.458458, -2.475146, 7.348379], [4.496562, 5.984532, 7.239984], [6.452186, 4.501924, 7.241917], [3.495288, 0.485811, 7.240043], [4.668143, 4.166445, 5.550295], [1.675108, 0.315026, 5.549956], [3.730581, -1.232959, 5.383395], [8.270438, 4.674549, 5.549879], [5.27785, 0.823206, 5.549673]]}}, {"cell": "Σ5(100) twist boundary with one F", "site": "in place of one Co, 0.8 Å from site 4, 4 neighbours at 2.00–2.15 Å and the next at 2.72", "energy_from_the_grain_eV": -1.389, "dft_version": "0.2.0", "k_mesh": [4, 4, 2], "energy_eV": -508821.88073070126, "stress_GPa": [[1.8544, 0.0324, 0.0829], [0.0324, 1.9122, 0.3541], [0.0829, 0.3541, 0.2411]], "total_site_moment_bohr_magnetons": 193.99, "start_made_by": "relaxation in the learned potential PET-MAD", "start_angstrom": {"symbols": ["Co", "Co", "Co", "Co", "Co", "Co", "Co", "Co", "Co", "Co", "Co", "Co", "Co", "Co", "Co", "Co", "Co", "Co", "Co", "Co", "Co", "Co", "Co", "Co", "Co", "Co", "F", "Co", "Co", "Co", "Co", "Co", "Co", "Co", "Co", "Co", "Co", "Co", "Co", "Co", "Co", "Co", "Co", "Co", "Co", "Co", "Co", "Co", "Co", "Co", "Co", "Co", "Co", "Co", "Co", "Co", "Co", "Co", "Co", "Co", "Co", "Co", "Co", "Co", "Co", "Co", "Co", "Co", "Co", "Co", "Co", "Co", "Co", "Co", "Co", "Co", "Co", "Co", "Co", "Co", "Co", "Co", "Co", "Co", "Co", "Co", "Co", "Co", "Co", "Co", "Co", "Co", "Co", "Co", "Co", "Co", "Co", "Co", "Co", "Co"], "cell": [[7.453895, -2.484632, 0.0], [2.484632, 7.453895, 0.0], [0.041411, -0.082821, 18.012229]], "positions": [[7.57235, 2.382889, 14.554665], [2.429484, 2.358646, 14.530824], [2.542883, 4.768803, 14.557655], [5.006651, 2.426506, 14.399347], [7.511014, -0.042056, 14.542443], [8.74062, 3.618978, 16.254953], [3.762196, 3.597879, 16.25929], [6.233708, 1.161124, 16.235742], [1.237992, 1.131111, 16.256531], [1.262023, 3.602307, 16.339734], [2.466736, 7.433911, 0.019905], [7.417397, -0.025118, 0.020931], [7.438159, 2.485204, 0.019231], [2.48395, 2.444452, 0.021835], [2.495144, 4.955073, 0.021093], [1.208893, 1.217605, 1.789177], [1.234342, 3.708653, 1.685678], [8.708382, 3.720011, 1.791492], [3.727595, 3.689019, 1.792421], [6.191339, 1.248782, 1.791922], [2.388165, 2.460832, 3.487857], [2.482208, 4.869798, 3.484062], [2.482914, 7.45312, 3.645204], [7.440529, 0.077019, 3.478468], [7.534933, 2.470435, 3.474699], [2.804474, 5.834985, 12.499478], [6.877798, -0.431709, 12.754692], [6.686988, 2.861127, 12.490814], [8.798905, 1.327764, 12.6235], [3.350794, 2.207203, 12.454403], [7.003827, 1.078278, 10.74521], [1.519948, 2.049812, 10.772825], [8.495307, 3.009917, 10.799049], [2.985783, 4.006988, 10.779365], [7.493842, -2.430099, 10.693799], [8.723627, 1.28461, 9.012071], [3.235536, 2.265843, 9.011803], [2.772494, 5.745224, 9.020991], [7.216978, -0.686138, 9.039435], [6.7623, 2.776321, 9.013871], [2.984572, 4.011921, 7.247702], [4.985145, 2.524281, 7.351896], [6.997094, 1.043482, 7.236188], [1.500696, 2.049462, 7.242593], [8.484759, 2.999446, 7.230874], [7.167934, -0.780153, 5.560446], [6.662607, 2.829164, 5.546314], [8.710234, 1.263897, 5.385325], [3.318858, 2.223079, 5.557625], [2.809876, 5.81604, 5.541182], [2.568797, -0.106613, 14.577449], [7.388658, 4.862471, 14.546725], [4.957014, -0.163857, 14.571838], [2.513456, 7.292626, 14.475893], [5.004539, 4.959026, 14.584338], [3.769187, 1.154605, 16.251429], [6.235065, -1.370157, 16.243385], [3.745428, 6.12299, 16.271593], [6.219448, 3.615975, 16.264337], [6.241225, 6.110691, 16.368201], [4.957859, 2.460852, 0.011622], [4.934633, 4.939706, 0.019968], [2.467481, 0.006348, 0.023044], [7.455444, 4.925934, 0.0172], [4.980238, -0.007591, 0.018694], [6.182224, 3.698948, 1.790075], [6.205892, 6.193168, 1.682333], [3.739301, 1.237149, 1.791646], [6.210284, -1.277945, 1.793211], [3.707631, 6.219335, 1.790094], [7.357301, 4.946719, 3.487959], [4.964632, -0.097535, 3.485368], [4.968725, 2.484142, 3.647667], [4.957972, 5.04587, 3.475369], [2.563767, -0.014967, 3.471648], [5.289177, 0.835608, 12.484061], [4.676981, 4.185721, 12.482174], [1.689052, 0.370781, 12.505811], [3.730122, -1.243815, 12.649006], [8.295509, 4.731338, 12.470223], [4.51027, 6.026679, 10.811091], [6.465542, 4.533988, 10.779587], [3.50861, 0.505869, 10.799303], [5.446994, -0.98639, 10.73439], [5.0019, 2.526301, 10.680484], [3.747266, -1.20258, 9.011933], [8.209519, 4.74769, 9.009771], [5.251501, 0.762794, 9.010032], [4.73028, 4.287927, 9.011908], [1.785814, 0.303734, 9.017615], [5.464359, -0.971318, 7.240072], [7.482277, -2.448574, 7.34676], [4.522327, 6.014714, 7.240914], [6.470546, 4.521136, 7.246436], [3.510205, 0.516099, 7.232587], [4.686767, 4.190548, 5.559083], [1.692369, 0.348106, 5.544735], [3.739906, -1.215865, 5.382411], [8.287523, 4.705083, 5.5573], [5.293164, 0.846631, 5.545866]]}, "relaxed_by_dft_angstrom": {"symbols": ["Co", "Co", "Co", "Co", "Co", "Co", "Co", "Co", "Co", "Co", "Co", "Co", "Co", "Co", "Co", "Co", "Co", "Co", "Co", "Co", "Co", "Co", "Co", "Co", "Co", "Co", "F", "Co", "Co", "Co", "Co", "Co", "Co", "Co", "Co", "Co", "Co", "Co", "Co", "Co", "Co", "Co", "Co", "Co", "Co", "Co", "Co", "Co", "Co", "Co", "Co", "Co", "Co", "Co", "Co", "Co", "Co", "Co", "Co", "Co", "Co", "Co", "Co", "Co", "Co", "Co", "Co", "Co", "Co", "Co", "Co", "Co", "Co", "Co", "Co", "Co", "Co", "Co", "Co", "Co", "Co", "Co", "Co", "Co", "Co", "Co", "Co", "Co", "Co", "Co", "Co", "Co", "Co", "Co", "Co", "Co", "Co", "Co", "Co", "Co"], "cell": [[7.453895, -2.484632, 0.0], [2.484632, 7.453895, 0.0], [0.041411, -0.082821, 18.012229]], "positions": [[7.556459, 2.347883, 14.585532], [2.441, 2.324925, 14.557928], [2.545535, 4.749543, 14.535112], [5.007351, 2.401014, 14.391947], [7.469771, -0.13731, 14.617443], [8.733741, 3.588462, 16.257026], [3.758591, 3.577654, 16.266388], [6.21928, 1.126722, 16.23642], [1.240549, 1.085946, 16.28715], [1.271099, 3.57421, 16.330773], [2.452264, 7.400636, 0.023458], [7.407884, -0.058709, 0.013236], [7.429646, 2.442097, 0.016316], [2.474577, 2.413065, 0.020796], [2.478526, 4.92129, 0.022661], [1.196956, 1.187634, 1.776589], [1.227397, 3.672611, 1.689483], [8.693571, 3.683685, 1.807014], [3.710784, 3.655748, 1.798457], [6.177347, 1.212519, 1.783001], [2.369606, 2.414871, 3.500515], [2.470841, 4.844827, 3.48763], [2.472307, 7.437551, 3.644964], [7.428312, 0.039331, 3.47002], [7.504809, 2.421295, 3.463988], [2.811943, 5.864154, 12.497973], [7.146336, -0.001078, 12.649996], [6.697966, 2.994822, 12.550949], [8.830856, 1.280592, 12.639968], [3.315724, 2.23669, 12.464293], [7.014849, 1.075174, 10.792738], [1.566512, 2.064928, 10.70996], [8.479186, 3.047367, 10.82101], [2.98924, 4.040148, 10.759387], [7.507668, -2.409512, 10.678557], [8.720091, 1.325072, 9.006291], [3.261235, 2.287738, 9.007447], [2.771187, 5.763589, 9.012845], [7.228938, -0.667198, 9.02252], [6.763606, 2.814109, 9.00847], [2.988634, 4.023856, 7.242987], [5.015686, 2.542355, 7.337401], [7.008381, 1.070707, 7.241256], [1.507521, 2.068927, 7.260947], [8.491015, 3.027318, 7.22311], [7.19117, -0.755066, 5.568602], [6.679393, 2.867791, 5.53532], [8.708944, 1.275025, 5.385777], [3.325267, 2.257886, 5.568162], [2.820757, 5.831289, 5.534573], [2.513297, -0.137444, 14.571476], [7.39574, 4.826023, 14.537934], [4.932145, -0.190995, 14.567026], [2.490166, 7.288726, 14.454367], [5.015606, 4.924915, 14.588832], [3.756868, 1.122389, 16.251596], [6.216845, -1.40634, 16.252613], [3.734522, 6.083701, 16.283093], [6.213362, 3.582427, 16.278538], [6.231627, 6.079669, 16.36469], [4.944391, 2.431404, 0.017539], [4.927792, 4.909254, 0.02631], [2.459108, -0.033351, 0.026252], [7.442093, 4.891002, 0.022156], [4.966416, -0.038572, 0.019115], [6.170131, 3.666224, 1.778429], [6.201048, 6.16104, 1.690674], [3.725328, 1.204785, 1.80798], [6.194268, -1.312942, 1.794984], [3.690764, 6.183905, 1.784317], [7.34277, 4.898318, 3.496925], [4.955498, -0.124604, 3.489172], [4.956117, 2.467292, 3.647277], [4.948798, 5.010447, 3.466496], [2.534621, -0.059088, 3.461992], [5.216128, 0.831311, 12.453362], [4.644526, 4.209158, 12.480896], [1.649501, 0.424375, 12.513182], [3.719806, -1.237534, 12.654403], [8.358548, 4.828622, 12.458251], [4.50854, 6.038394, 10.795364], [6.471195, 4.565859, 10.76934], [3.499088, 0.519372, 10.794839], [5.458271, -0.953379, 10.748055], [5.019781, 2.549794, 10.708667], [3.760427, -1.177078, 9.010501], [8.218706, 4.765051, 9.003977], [5.264443, 0.799024, 9.020083], [4.740904, 4.309376, 9.013637], [1.803951, 0.308063, 8.991207], [5.482789, -0.936736, 7.248912], [7.49126, -2.425105, 7.342808], [4.517494, 6.034569, 7.23186], [6.481111, 4.55745, 7.253879], [3.528826, 0.536999, 7.224412], [4.70101, 4.21125, 5.563273], [1.709167, 0.38178, 5.5363], [3.739825, -1.208275, 5.381375], [8.295219, 4.749587, 5.563686], [5.314017, 0.861531, 5.534813]]}}, {"cell": "Σ5(100) twist boundary with one F", "site": "in place of one Co, 0.7 Å from site 3, 4 neighbours at 2.00–2.43 Å and the next at 2.76", "energy_from_the_grain_eV": -1.355, "dft_version": "0.2.0", "k_mesh": [4, 4, 2], "energy_eV": -508821.84977957315, "stress_GPa": [[1.6917, 0.0281, 0.0608], [0.0281, 2.0956, 0.1125], [0.0608, 0.1125, 0.5212]], "total_site_moment_bohr_magnetons": 194.02, "start_made_by": "relaxation in the learned potential PET-MAD", "start_angstrom": {"symbols": ["Co", "Co", "Co", "Co", "Co", "Co", "Co", "Co", "Co", "Co", "Co", "Co", "Co", "Co", "Co", "Co", "Co", "Co", "Co", "Co", "Co", "Co", "Co", "Co", "Co", "Co", "Co", "Co", "Co", "Co", "Co", "Co", "Co", "Co", "Co", "Co", "Co", "Co", "Co", "Co", "Co", "Co", "Co", "Co", "Co", "Co", "Co", "Co", "Co", "Co", "F", "Co", "Co", "Co", "Co", "Co", "Co", "Co", "Co", "Co", "Co", "Co", "Co", "Co", "Co", "Co", "Co", "Co", "Co", "Co", "Co", "Co", "Co", "Co", "Co", "Co", "Co", "Co", "Co", "Co", "Co", "Co", "Co", "Co", "Co", "Co", "Co", "Co", "Co", "Co", "Co", "Co", "Co", "Co", "Co", "Co", "Co", "Co", "Co", "Co"], "cell": [[7.453895, -2.484632, 0.0], [2.484632, 7.453895, 0.0], [0.041411, -0.082821, 18.012229]], "positions": [[7.572992, 2.384378, 14.572384], [2.426326, 2.36594, 14.549308], [2.537843, 4.779513, 14.547825], [4.991094, 2.444457, 14.411173], [7.517777, -0.019417, 14.612552], [8.755872, 3.63954, 16.257908], [3.765301, 3.60525, 16.257362], [6.245253, 1.169235, 16.261545], [1.283518, 1.119992, 16.262709], [1.297332, 3.635617, 16.37197], [2.487102, 7.439366, 0.028421], [7.440469, -0.022622, 0.018599], [7.449236, 2.492537, 0.028764], [2.502425, 2.446297, 0.016651], [2.507361, 4.968992, 0.030429], [1.223345, 1.225639, 1.79682], [1.256494, 3.723222, 1.684998], [8.712483, 3.734122, 1.798365], [3.739517, 3.698206, 1.801078], [6.212833, 1.25037, 1.793714], [2.399582, 2.471447, 3.490011], [2.495315, 4.878196, 3.493696], [2.487413, 7.460195, 3.652342], [7.457521, 0.083877, 3.481639], [7.54532, 2.47932, 3.483344], [2.775796, 5.809193, 12.494011], [7.093089, -0.75693, 12.504494], [6.650302, 2.847272, 12.51543], [8.695907, 1.24957, 12.648074], [3.310079, 2.266796, 12.463861], [6.974709, 1.0563, 10.801386], [1.474092, 2.047445, 10.805076], [8.465496, 2.99472, 10.797968], [2.962374, 4.016146, 10.783714], [7.487051, -2.431359, 10.712507], [8.696358, 1.291709, 9.017508], [3.209713, 2.268222, 9.026406], [2.752394, 5.747707, 9.027699], [7.201729, -0.674779, 9.015925], [6.739846, 2.787039, 9.016259], [2.962537, 4.008546, 7.253145], [4.972494, 2.533482, 7.362248], [6.976149, 1.047372, 7.24539], [1.48403, 2.053139, 7.246164], [8.464306, 3.0065, 7.247091], [7.14721, -0.772675, 5.561613], [6.644501, 2.835483, 5.552695], [8.69857, 1.272993, 5.390503], [3.303306, 2.227318, 5.566096], [2.79049, 5.822887, 5.554972], [2.729003, -0.498494, 13.985348], [7.397224, 4.860314, 14.571041], [5.096814, -0.171326, 14.533066], [2.420708, 7.375061, 14.429263], [5.009103, 4.962314, 14.624168], [3.797205, 1.143549, 16.239665], [6.263076, -1.36389, 16.275192], [3.740372, 6.140442, 16.279123], [6.228282, 3.621518, 16.272954], [6.272202, 6.125716, 16.384455], [4.966613, 2.467616, 0.02122], [4.946144, 4.957807, 0.02066], [2.48459, 0.014157, -0.001067], [7.462581, 4.940182, 0.023288], [4.993409, 0.004139, 0.025286], [6.184668, 3.700243, 1.789802], [6.216522, 6.201871, 1.691174], [3.752091, 1.244098, 1.800936], [6.224264, -1.269715, 1.803975], [3.719067, 6.228748, 1.799297], [7.365103, 4.955653, 3.490086], [4.9791, -0.091326, 3.493679], [4.974086, 2.489919, 3.653438], [4.970727, 5.052313, 3.480236], [2.575046, -0.004761, 3.483203], [5.25885, 0.876423, 12.486996], [4.662285, 4.195766, 12.48971], [1.608084, 0.471338, 12.618893], [3.863185, -1.28945, 12.569226], [8.286719, 4.693944, 12.457236], [4.493371, 6.032896, 10.833312], [6.451527, 4.52743, 10.777414], [3.484743, 0.527638, 10.816867], [5.447846, -0.957731, 10.772427], [4.982636, 2.537934, 10.68417], [3.721851, -1.192737, 9.018389], [8.194243, 4.750717, 9.022645], [5.232049, 0.771971, 9.02307], [4.708751, 4.298791, 9.022765], [1.766053, 0.306641, 9.022613], [5.447693, -0.963652, 7.253732], [7.460639, -2.438769, 7.355398], [4.493521, 6.021381, 7.246122], [6.450987, 4.537873, 7.251343], [3.493377, 0.521656, 7.248423], [4.665611, 4.198023, 5.563077], [1.677009, 0.351942, 5.549583], [3.729214, -1.21147, 5.392262], [8.271293, 4.709106, 5.56518], [5.272371, 0.854212, 5.556916]]}, "relaxed_by_dft_angstrom": {"symbols": ["Co", "Co", "Co", "Co", "Co", "Co", "Co", "Co", "Co", "Co", "Co", "Co", "Co", "Co", "Co", "Co", "Co", "Co", "Co", "Co", "Co", "Co", "Co", "Co", "Co", "Co", "Co", "Co", "Co", "Co", "Co", "Co", "Co", "Co", "Co", "Co", "Co", "Co", "Co", "Co", "Co", "Co", "Co", "Co", "Co", "Co", "Co", "Co", "Co", "Co", "F", "Co", "Co", "Co", "Co", "Co", "Co", "Co", "Co", "Co", "Co", "Co", "Co", "Co", "Co", "Co", "Co", "Co", "Co", "Co", "Co", "Co", "Co", "Co", "Co", "Co", "Co", "Co", "Co", "Co", "Co", "Co", "Co", "Co", "Co", "Co", "Co", "Co", "Co", "Co", "Co", "Co", "Co", "Co", "Co", "Co", "Co", "Co", "Co", "Co"], "cell": [[7.453895, -2.484632, 0.0], [2.484632, 7.453895, 0.0], [0.041411, -0.082821, 18.012229]], "positions": [[7.558588, 2.381172, 14.57032], [2.466085, 2.388514, 14.572694], [2.547063, 4.794689, 14.545532], [4.988339, 2.434289, 14.399666], [7.535246, -0.044579, 14.593585], [8.741207, 3.634563, 16.262846], [3.784422, 3.62356, 16.261997], [6.24612, 1.173152, 16.247645], [1.267107, 1.129055, 16.27046], [1.294415, 3.639304, 16.363615], [2.471316, 7.449532, 0.038594], [7.440326, -0.013923, 0.022034], [7.446707, 2.495679, 0.022224], [2.498525, 2.456292, 0.021734], [2.507069, 4.971543, 0.026786], [1.225165, 1.226004, 1.78841], [1.245795, 3.717818, 1.695526], [8.720274, 3.727869, 1.805685], [3.733286, 3.696469, 1.794283], [6.199985, 1.261023, 1.799496], [2.397185, 2.467829, 3.493895], [2.494496, 4.880214, 3.492558], [2.485408, 7.461043, 3.655529], [7.453716, 0.080342, 3.481137], [7.535525, 2.479321, 3.483481], [2.757974, 5.784122, 12.488945], [7.091036, -0.765732, 12.494152], [6.655887, 2.843371, 12.513243], [8.687684, 1.230799, 12.666168], [3.31046, 2.2883, 12.462412], [6.976693, 1.050235, 10.804089], [1.47768, 2.04251, 10.798891], [8.460105, 2.993276, 10.796577], [2.967236, 4.011655, 10.779965], [7.487066, -2.438498, 10.719935], [8.699779, 1.279239, 9.021618], [3.216321, 2.263021, 9.026397], [2.751445, 5.744325, 9.02726], [7.203667, -0.684592, 9.018284], [6.739004, 2.781398, 9.013041], [2.965264, 4.006147, 7.254019], [4.975774, 2.527005, 7.352628], [6.980802, 1.046504, 7.243821], [1.483518, 2.047728, 7.25324], [8.467734, 3.000291, 7.243162], [7.154322, -0.773095, 5.564044], [6.648884, 2.834273, 5.554679], [8.699057, 1.269836, 5.391578], [3.301752, 2.231518, 5.56885], [2.790626, 5.817431, 5.556152], [2.738804, -0.429251, 13.991305], [7.401605, 4.864813, 14.572178], [5.085135, -0.16402, 14.558461], [2.421256, 7.380698, 14.403706], [5.01036, 4.981365, 14.634736], [3.796592, 1.156244, 16.245333], [6.262795, -1.351581, 16.289381], [3.723498, 6.131449, 16.29764], [6.225039, 3.632983, 16.264481], [6.273183, 6.13053, 16.381274], [4.961204, 2.472403, 0.015699], [4.947833, 4.947585, 0.032539], [2.48059, 0.013269, 0.010029], [7.456374, 4.942348, 0.025888], [5.00168, 0.007934, 0.033783], [6.190352, 3.71288, 1.793206], [6.213029, 6.211507, 1.690439], [3.746356, 1.243883, 1.800375], [6.218091, -1.268509, 1.797605], [3.722749, 6.22944, 1.794529], [7.365177, 4.95466, 3.491798], [4.977803, -0.087353, 3.494391], [4.969032, 2.492052, 3.658167], [4.969191, 5.049069, 3.48036], [2.56606, -0.005594, 3.480662], [5.253035, 0.86581, 12.477038], [4.67904, 4.213312, 12.494695], [1.619494, 0.442389, 12.581061], [3.883091, -1.310152, 12.574209], [8.26648, 4.708431, 12.452844], [4.490995, 6.019984, 10.820914], [6.454225, 4.521602, 10.765964], [3.485284, 0.532945, 10.814765], [5.449483, -0.958639, 10.751278], [4.988344, 2.53187, 10.683963], [3.722736, -1.198991, 9.023353], [8.198085, 4.747294, 9.021752], [5.229193, 0.770844, 9.022514], [4.710665, 4.292639, 9.023975], [1.767249, 0.300287, 9.024433], [5.449977, -0.965972, 7.256205], [7.464555, -2.444538, 7.351273], [4.49487, 6.018474, 7.243996], [6.453847, 4.533027, 7.257002], [3.494135, 0.518271, 7.24375], [4.669983, 4.199555, 5.564438], [1.681796, 0.351354, 5.550758], [3.728717, -1.214254, 5.392366], [8.268109, 4.713573, 5.568657], [5.273844, 0.84603, 5.559051]]}}, {"cell": "Σ5(100) twist boundary with one F", "site": "in place of one Co, 0.7 Å from site 4, with like sites only 2.28 Å apart, 4 neighbours at 2.00–2.34 Å and the next at 2.73", "energy_from_the_grain_eV": -1.348, "dft_version": "0.2.0", "k_mesh": [4, 4, 2], "energy_eV": -508821.8429715367, "stress_GPa": [[2.0332, -0.0539, 0.2927], [-0.0539, 1.7823, -0.2426], [0.2927, -0.2426, 0.5025]], "total_site_moment_bohr_magnetons": 194.04, "start_made_by": "relaxation in the learned potential PET-MAD", "start_angstrom": {"symbols": ["Co", "Co", "Co", "Co", "Co", "Co", "Co", "Co", "Co", "Co", "Co", "Co", "Co", "Co", "Co", "Co", "Co", "Co", "Co", "Co", "Co", "Co", "Co", "Co", "Co", "Co", "Co", "Co", "Co", "Co", "Co", "Co", "Co", "Co", "Co", "Co", "Co", "Co", "Co", "Co", "Co", "Co", "Co", "Co", "Co", "Co", "Co", "Co", "Co", "Co", "Co", "Co", "Co", "Co", "Co", "Co", "Co", "Co", "Co", "Co", "Co", "Co", "Co", "Co", "Co", "Co", "Co", "Co", "Co", "Co", "Co", "Co", "Co", "F", "Co", "Co", "Co", "Co", "Co", "Co", "Co", "Co", "Co", "Co", "Co", "Co", "Co", "Co", "Co", "Co", "Co", "Co", "Co", "Co", "Co", "Co", "Co", "Co", "Co", "Co"], "cell": [[7.453895, -2.484632, 0.0], [2.484632, 7.453895, 0.0], [0.041411, -0.082821, 18.012229]], "positions": [[7.595293, 2.423465, 14.55041], [2.452773, 2.412362, 14.560098], [2.567965, 4.811482, 14.535708], [5.00981, 2.438549, 14.39292], [7.528395, 0.019707, 14.571906], [8.784923, 3.668974, 16.232195], [3.799012, 3.640477, 16.250395], [6.261359, 1.191477, 16.240212], [1.292552, 1.174488, 16.25989], [1.309993, 3.676808, 16.356854], [2.518028, 7.465831, 0.008868], [7.465242, 0.01092, 0.000525], [7.476511, 2.519264, 0.000203], [2.52876, 2.484426, 0.010985], [2.541784, 5.00115, 0.014429], [1.251809, 1.251395, 1.775661], [1.27709, 3.750722, 1.671063], [8.75666, 3.741727, 1.793103], [3.785733, 3.74133, 1.788241], [6.235208, 1.27629, 1.776935], [2.437785, 2.5105, 3.443749], [2.538936, 4.890006, 3.494351], [2.482956, 7.46207, 3.63531], [7.486951, 0.100608, 3.473076], [7.578634, 2.49965, 3.479982], [2.752416, 5.78965, 12.475259], [7.115819, -0.806522, 12.492087], [6.624994, 2.806556, 12.502188], [8.694341, 1.227101, 12.649249], [3.280561, 2.195221, 12.467249], [6.949007, 1.016324, 10.803498], [1.45492, 2.011495, 10.791234], [8.430503, 2.966756, 10.796186], [2.933353, 3.976372, 10.788857], [7.429496, -2.474699, 10.681033], [8.660091, 1.250293, 9.026168], [3.178737, 2.239202, 9.027465], [2.717238, 5.700137, 9.017205], [7.167246, -0.707794, 9.026104], [6.694574, 2.758905, 9.015801], [2.932246, 3.965697, 7.2345], [4.930687, 2.519197, 7.3311], [6.955322, 1.021156, 7.249383], [1.443047, 2.013956, 7.251901], [8.421331, 2.970671, 7.250436], [7.11622, -0.801253, 5.544084], [6.622195, 2.793732, 5.546965], [8.680329, 1.239538, 5.390882], [3.254297, 2.136281, 5.538104], [2.72303, 5.797853, 5.569869], [2.625847, -0.062557, 14.550697], [7.422764, 4.894913, 14.561875], [5.052885, -0.161752, 14.536016], [2.525938, 7.409898, 14.39187], [5.043449, 4.987427, 14.572542], [3.813857, 1.183993, 16.229283], [6.293532, -1.335835, 16.257458], [3.781989, 6.169286, 16.237524], [6.253124, 3.649861, 16.254744], [6.285222, 6.151899, 16.351562], [5.000095, 2.501786, 0.002161], [4.973512, 4.983853, 0.030643], [2.502501, 0.037293, 0.005055], [7.488533, 4.958428, 0.009108], [5.018197, 0.024248, 0.007457], [6.220943, 3.71485, 1.758299], [6.240317, 6.241762, 1.656103], [3.784813, 1.270473, 1.774206], [6.255233, -1.249345, 1.777312], [3.761697, 6.255531, 1.795484], [7.400231, 4.974031, 3.428614], [5.009442, -0.075367, 3.468394], [5.003395, 2.407267, 3.617147], [5.430803, 5.186821, 4.056034], [2.590039, 0.082796, 3.493327], [5.23977, 0.819079, 12.476605], [4.629842, 4.164514, 12.495276], [1.6554, 0.318958, 12.500219], [3.724597, -1.257784, 12.647462], [8.248482, 4.68288, 12.466118], [4.465138, 5.984018, 10.801872], [6.419418, 4.498328, 10.790117], [3.464417, 0.482373, 10.795629], [5.417943, -0.99533, 10.783983], [4.947691, 2.498074, 10.688247], [3.692014, -1.239233, 9.023742], [8.143385, 4.71588, 9.020614], [5.203672, 0.746599, 9.020362], [4.679021, 4.256983, 9.019179], [1.73235, 0.269463, 9.019622], [5.420973, -0.995299, 7.258493], [7.415408, -2.469769, 7.360314], [4.451573, 5.978755, 7.231368], [6.40348, 4.5023, 7.218739], [3.458001, 0.48725, 7.260573], [4.518218, 4.096148, 5.444679], [1.614836, 0.305944, 5.553822], [3.771721, -1.107161, 5.472737], [8.240804, 4.675328, 5.553748], [5.271504, 0.83645, 5.570788]]}, "relaxed_by_dft_angstrom": {"symbols": ["Co", "Co", "Co", "Co", "Co", "Co", "Co", "Co", "Co", "Co", "Co", "Co", "Co", "Co", "Co", "Co", "Co", "Co", "Co", "Co", "Co", "Co", "Co", "Co", "Co", "Co", "Co", "Co", "Co", "Co", "Co", "Co", "Co", "Co", "Co", "Co", "Co", "Co", "Co", "Co", "Co", "Co", "Co", "Co", "Co", "Co", "Co", "Co", "Co", "Co", "Co", "Co", "Co", "Co", "Co", "Co", "Co", "Co", "Co", "Co", "Co", "Co", "Co", "Co", "Co", "Co", "Co", "Co", "Co", "Co", "Co", "Co", "Co", "F", "Co", "Co", "Co", "Co", "Co", "Co", "Co", "Co", "Co", "Co", "Co", "Co", "Co", "Co", "Co", "Co", "Co", "Co", "Co", "Co", "Co", "Co", "Co", "Co", "Co", "Co"], "cell": [[7.453895, -2.484632, 0.0], [2.484632, 7.453895, 0.0], [0.041411, -0.082821, 18.012229]], "positions": [[7.593786, 2.425173, 14.551649], [2.458178, 2.411853, 14.560957], [2.572557, 4.812618, 14.532352], [5.007445, 2.435314, 14.389039], [7.528916, 0.012278, 14.570395], [8.788719, 3.663508, 16.239954], [3.801805, 3.642199, 16.258232], [6.270081, 1.199175, 16.232621], [1.2834, 1.161966, 16.252463], [1.316806, 3.665882, 16.345097], [2.516207, 7.45989, 0.013746], [7.465233, 0.009251, 0.008937], [7.477137, 2.518771, 0.00525], [2.521216, 2.483045, 0.008233], [2.532916, 4.996034, 0.00775], [1.250266, 1.244499, 1.792566], [1.276995, 3.745296, 1.683177], [8.74342, 3.756789, 1.787291], [3.777024, 3.717277, 1.778397], [6.244445, 1.264025, 1.775686], [2.461703, 2.505786, 3.467729], [2.531204, 4.913733, 3.478611], [2.49499, 7.451687, 3.646587], [7.495225, 0.087299, 3.47505], [7.574348, 2.513366, 3.485841], [2.745912, 5.785054, 12.470948], [7.113592, -0.803705, 12.490639], [6.627959, 2.801639, 12.500755], [8.693045, 1.227506, 12.649599], [3.279123, 2.197581, 12.465682], [6.952501, 1.017614, 10.80761], [1.452405, 2.013335, 10.794449], [8.430584, 2.96728, 10.793014], [2.93622, 3.972335, 10.7814], [7.433321, -2.473139, 10.691022], [8.670167, 1.251883, 9.021136], [3.185479, 2.239637, 9.025564], [2.71813, 5.707211, 9.017269], [7.170532, -0.70916, 9.029523], [6.695492, 2.756771, 9.016185], [2.93591, 3.971356, 7.243417], [4.938446, 2.520624, 7.325649], [6.955091, 1.014034, 7.247418], [1.448035, 2.015882, 7.244881], [8.421339, 2.97572, 7.25458], [7.109842, -0.799154, 5.543197], [6.63988, 2.774216, 5.550079], [8.699745, 1.234587, 5.375748], [3.267807, 2.150142, 5.555953], [2.692423, 5.805137, 5.576555], [2.622656, -0.062011, 14.551892], [7.428536, 4.897957, 14.563237], [5.053416, -0.156875, 14.535237], [2.522601, 7.40371, 14.386656], [5.045811, 4.98066, 14.574805], [3.814326, 1.179688, 16.238197], [6.284488, -1.329162, 16.253031], [3.784706, 6.162645, 16.239156], [6.255152, 3.653488, 16.258448], [6.277378, 6.148731, 16.353407], [4.993201, 2.485014, -0.00732], [4.976897, 4.97756, 0.019409], [2.499738, 0.045574, -0.003244], [7.503295, 4.95926, -0.004277], [5.019518, 0.018985, 0.00508], [6.234705, 3.699835, 1.741802], [6.242979, 6.240433, 1.650537], [3.774868, 1.264705, 1.761557], [6.246412, -1.255769, 1.786788], [3.750135, 6.245106, 1.786679], [7.387567, 4.98109, 3.416596], [5.012486, -0.064189, 3.464598], [4.998455, 2.420351, 3.640011], [5.362628, 5.253433, 4.04333], [2.58237, 0.045486, 3.451486], [5.233029, 0.812304, 12.471045], [4.626789, 4.168669, 12.495302], [1.661596, 0.315595, 12.499286], [3.723169, -1.257941, 12.64915], [8.244279, 4.682225, 12.465956], [4.465411, 5.983076, 10.806818], [6.419171, 4.496803, 10.794069], [3.464289, 0.482598, 10.790849], [5.420233, -0.996267, 10.777464], [4.950541, 2.500696, 10.691988], [3.694551, -1.240238, 9.018578], [8.1471, 4.715743, 9.019116], [5.203923, 0.749611, 9.022071], [4.681599, 4.258105, 9.01752], [1.730241, 0.265733, 9.019878], [5.426892, -0.992068, 7.27683], [7.420387, -2.460686, 7.358783], [4.445713, 5.983078, 7.231254], [6.4137, 4.498926, 7.228722], [3.455489, 0.492107, 7.282984], [4.548368, 4.127004, 5.483268], [1.628809, 0.302827, 5.556367], [3.796474, -1.078301, 5.47271], [8.212882, 4.692986, 5.54807], [5.248214, 0.816421, 5.576036]]}}], "run_times": ["r²SCAN equation of state in the DFT code (1 atoms): 20 s on 16 vCPUs (Intel Xeon).", "vibrations with the learned potential PET-OMat (108 atoms): 93 s on 16 vCPUs (AMD EPYC).", "search for sites, and vibrations, with the learned potential PET-MAD, 4 runs (88 to 108 atoms): 329 to 736 s each on 16 vCPUs (AMD EPYC, Intel Xeon).", "r²SCAN relaxation (108 atoms): 507 s on 16 vCPUs (AMD EPYC).", "r²SCAN relaxation, 14 runs (88 to 108 atoms): 666 to 6,770 s each on 60 vCPUs (AMD EPYC, Intel Xeon).", "search for the boundary's structure with the learned potential PET-OMat, 3 runs (88 to 100 atoms): 51 to 63 s each on 16 vCPUs (AMD EPYC)."]}